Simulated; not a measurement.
{"material": "Re in Cu at 650 K", "family": "solutes at the grain boundaries of a chip's metals", "design": {"metal": "Cu", "solute": "Re", "kelvin": 650}, "subject": "A solute's segregation to high-angle grain boundaries of a metal", "method": "The DFT code: r²SCAN with PAW at 420 eV and Gaussian smearing of 0.2 eV, extrapolated to none, with spin where the host is Ni, and a starting spin on solutes that may keep one. One solute lies in a cube of 108 atoms, or at one of three high-angle boundaries in a periodic bicrystal of 88 to 100. The learned potential PET-OMat (or PET-MAD, for O and F in Ni) picks up to four sites at each, and DFT relaxes them. The boundaries' widths, the harmonic vibrations and the thermal expansion come from such a potential. White and Coghlan's isotherm combines the sites. Each energy is corrected, from DFT's stress, for the strain that the cell would release if the grain could swell or the boundary widen. The boundary's stiffness is the potential's.", "check_against_measurements": {"summary": "Fourteen pairs, eleven in Cu or Ni and one each in Al, Pt and Nb, were compared with tracer diffusion, Auger spectra, microanalysis and boundary energies (among them Divinski and co-workers' on Ag, Bi, Ge and Ni in Cu), whose methods can differ by 0.3 eV, and by 0.9 for Fe in Cu. The change between two solutes, which was tested only in Cu and Ni, was 0.28 eV off, against 0.46 for predicting no change (in Cu alone, 0.27 against 0.34), with 17 of 18 large changes in the right direction, and our values were on average 0.2 eV too strong, and up to 0.5, or 0.7 for Co in Nb, a metal that isn't offered because one of our boundaries in it is unsound. The measured values were about 0.6 of ours, so the error grows with the strength, and none stronger than −1.1 eV was checked outside Fe. In Fe, which isn't offered, ten pairs did worse than predicting no change (0.55 against 0.35). Six more pairs, whose measurements are probably only bounds, came out 0.2 to 0.7 eV stronger than those, and nothing checks a solute in Ag, the deepest site or the added volume. The clean boundaries' energies, which the reports print, failed a check against hot metals (0.92 J/m² in Cu, against 0.63).", "properties": {"free energy of segregation to the boundaries": {"bar": "missed, with an error in a change of 0.28 eV on the fourteen pairs that we picked after seeing the measurements and before calculating, which is just at the bar and beats the 0.46 of predicting no change, and of 0.47 eV, with 12 of 18 large changes in the right direction, under the rules as first written, where predicting no change gives 0.39", "least_change_taken_as_resolved": "0.55 eV"}}, "failed": {"a clean boundary's energy": "an error in a change of 0.60 in the logarithm, against a bar of 0.30 and 0.50 for predicting no change"}}, "limits": "Three ordered boundaries stand for a polycrystal's. The sites fill independently, so solutes neither attract nor repel one another, beyond their own images 7 to 10 Å away. Whether the solute would dissolve or precipitate isn't tested. A site is set aside if the boundary rebuilds around it and stays so without the solute. In the small cell one grain can slide about 1 Å towards a solute. Such sites are kept, and their number is rough. A solute with no preference comes out near −0.05 eV, since the sites that are counted can make several monolayers. A solute with spin starts from one state in each cell, and no lower one is sought. In test cells of non-magnetic metals, of which only Cu's had a grain boundary, other starts lowered none by more than 0.13 eV, except Co in Au (0.7 eV).", "values": [{"property": "volume that one dissolved atom adds", "value": 4.499, "unit": "Å³"}, {"property": "free energy of segregation to the boundaries", "value": -0.27, "unit": "eV"}, {"property": "segregation energy at the deepest site that was calculated", "value": -0.362, "unit": "eV"}], "free_energy_of_segregation_eV_by_kelvin": {"400": -0.27, "500": -0.269, "600": -0.269, "700": -0.27, "800": -0.271, "900": -0.273}, "report": "Cu is fcc here, with a = 3.577 Å and a bulk modulus of 163 GPa.\nIn the grain, Re (in place of one Cu, 12 neighbours at 2.56 Å and the next at 3.58) changes the volume by +4.50 Å³, or +39% of one Cu atom's. The learned potential PET-OMat relaxed that cell, and r²SCAN's forces on it were too small to ask for a further step.\nThe energy to move one Re from the grain to each site, without vibrations, so that a negative one attracts it. The learned potential PET-OMat picked and first relaxed these sites, and r²SCAN in the DFT code relaxed them further wherever its forces asked for that. A site's number names a place in that clean boundary, and is the same for every solute in this metal. Its count can take in other sites that are nearly alike.\n  Σ5(210) tilt, clean 1.04 J/m² at 0 K:\n    -0.36 eV, counted as 7.0 sites/nm² (in place of one Cu, 0.0 Å from site 3, 12 neighbours at 2.60–2.69 Å and the next at 3.51)\n    -0.27 eV, counted as 14.0 sites/nm² (in place of one Cu, 0.1 Å from site 2, 11 neighbours at 2.50–2.65 Å and the next at 3.23)\n    -0.26 eV, counted as 28.0 sites/nm² (in place of one Cu, 0.0 Å from site 5, with like sites only 2.50 Å apart, 12 neighbours at 2.47–2.62 Å and the next at 3.52)\n  Σ9(221) tilt, clean 0.86 J/m² at 0 K:\n    -0.04 eV, counted as 15.6 sites/nm² (in place of one Cu, 0.0 Å from site 11, with like sites only 2.51 Å apart, 12 neighbours at 2.55–2.59 Å and the next at 3.50)\n    -0.01 eV, counted as 10.4 sites/nm² (in place of one Cu, 0.1 Å from site 5, with like sites only 2.53 Å apart, 12 neighbours at 2.53–2.94 Å and the next at 3.43)\n    +0.02 eV, counted as 5.2 sites/nm² (in place of one Cu, 0.0 Å from site 10, with like sites only 2.53 Å apart, 12 neighbours at 2.48–2.58 Å and the next at 3.51)\n    Sites set aside, since the metal stayed rebuilt in the potential once the solute was gone: 1.\n  Σ5(100) twist, clean 0.87 J/m² at 0 K:\n    -0.25 eV, counted as 25.0 sites/nm² (in place of one Cu, 0.1 Å from site 3, with like sites only 2.49 Å apart, 12 neighbours at 2.52–2.63 Å and the next at 3.51)\n    -0.25 eV, counted as 6.3 sites/nm² (in place of one Cu, 0.0 Å from site 2, 12 neighbours at 2.62–2.65 Å and the next at 3.52, +0.2 µB)\n    -0.18 eV, counted as 6.3 sites/nm² (in place of one Cu, 0.0 Å from site 4, 12 neighbours at 2.55–2.57 Å and the next at 3.50)\nTo the three boundaries together, at 650 K and a quarter of a monolayer, the free energy of segregation is -0.27 eV. It would be -0.30 without the vibrations and thermal expansion, which are the learned potential's, on the structures that it relaxed.", "cells": [{"cell": "clean grain", "dft_version": "0.2.0", "k_mesh": [6, 6, 6], "energy_eV": -716173.368090774, "stress_GPa": [[-0.0239, 0.0, -0.0], [0.0, -0.0239, -0.0], [-0.0, -0.0, -0.0239]], "total_site_moment_bohr_magnetons": 0.0, "start_made_by": "the ideal lattice", "start_angstrom": {"symbols": ["Cu", "Cu", "Cu", "Cu", "Cu", "Cu", "Cu", "Cu", "Cu", "Cu", "Cu", "Cu", "Cu", "Cu", "Cu", "Cu", "Cu", "Cu", "Cu", "Cu", "Cu", "Cu", "Cu", "Cu", "Cu", "Cu", "Cu", "Cu", "Cu", "Cu", "Cu", "Cu", "Cu", "Cu", "Cu", "Cu", "Cu", "Cu", "Cu", "Cu", "Cu", "Cu", "Cu", "Cu", "Cu", "Cu", "Cu", "Cu", "Cu", "Cu", "Cu", "Cu", "Cu", "Cu", "Cu", "Cu", "Cu", "Cu", "Cu", "Cu", "Cu", "Cu", "Cu", "Cu", "Cu", "Cu", "Cu", "Cu", "Cu", "Cu", "Cu", "Cu", "Cu", "Cu", "Cu", "Cu", "Cu", "Cu", "Cu", "Cu", "Cu", "Cu", "Cu", "Cu", "Cu", "Cu", "Cu", "Cu", "Cu", "Cu", "Cu", "Cu", "Cu", "Cu", "Cu", "Cu", "Cu", "Cu", "Cu", "Cu", "Cu", "Cu", "Cu", "Cu", "Cu", "Cu", "Cu", "Cu"], "cell": [[10.7304, 0.0, 0.0], [0.0, 10.7304, 0.0], [0.0, 0.0, 10.7304]], "positions": [[0.0, 0.0, 0.0], [0.0, 1.7884, 1.7884], [1.7884, 0.0, 1.7884], [1.7884, 1.7884, 0.0], [0.0, 0.0, 3.5768], [0.0, 1.7884, 5.3652], [1.7884, 0.0, 5.3652], [1.7884, 1.7884, 3.5768], [0.0, 0.0, 7.1536], [0.0, 1.7884, 8.942], [1.7884, 0.0, 8.942], [1.7884, 1.7884, 7.1536], [0.0, 3.5768, 0.0], [0.0, 5.3652, 1.7884], [1.7884, 3.5768, 1.7884], [1.7884, 5.3652, 0.0], [0.0, 3.5768, 3.5768], [0.0, 5.3652, 5.3652], [1.7884, 3.5768, 5.3652], [1.7884, 5.3652, 3.5768], [0.0, 3.5768, 7.1536], [0.0, 5.3652, 8.942], [1.7884, 3.5768, 8.942], [1.7884, 5.3652, 7.1536], [0.0, 7.1536, 0.0], [0.0, 8.942, 1.7884], [1.7884, 7.1536, 1.7884], [1.7884, 8.942, 0.0], [0.0, 7.1536, 3.5768], [0.0, 8.942, 5.3652], [1.7884, 7.1536, 5.3652], [1.7884, 8.942, 3.5768], [0.0, 7.1536, 7.1536], [0.0, 8.942, 8.942], [1.7884, 7.1536, 8.942], [1.7884, 8.942, 7.1536], [3.5768, 0.0, 0.0], [3.5768, 1.7884, 1.7884], [5.3652, 0.0, 1.7884], [5.3652, 1.7884, 0.0], [3.5768, 0.0, 3.5768], [3.5768, 1.7884, 5.3652], [5.3652, 0.0, 5.3652], [5.3652, 1.7884, 3.5768], [3.5768, 0.0, 7.1536], [3.5768, 1.7884, 8.942], [5.3652, 0.0, 8.942], [5.3652, 1.7884, 7.1536], [3.5768, 3.5768, 0.0], [3.5768, 5.3652, 1.7884], [5.3652, 3.5768, 1.7884], [5.3652, 5.3652, 0.0], [3.5768, 3.5768, 3.5768], [3.5768, 5.3652, 5.3652], [5.3652, 3.5768, 5.3652], [5.3652, 5.3652, 3.5768], [3.5768, 3.5768, 7.1536], [3.5768, 5.3652, 8.942], [5.3652, 3.5768, 8.942], [5.3652, 5.3652, 7.1536], [3.5768, 7.1536, 0.0], [3.5768, 8.942, 1.7884], [5.3652, 7.1536, 1.7884], [5.3652, 8.942, 0.0], [3.5768, 7.1536, 3.5768], [3.5768, 8.942, 5.3652], [5.3652, 7.1536, 5.3652], [5.3652, 8.942, 3.5768], [3.5768, 7.1536, 7.1536], [3.5768, 8.942, 8.942], [5.3652, 7.1536, 8.942], [5.3652, 8.942, 7.1536], [7.1536, 0.0, 0.0], [7.1536, 1.7884, 1.7884], [8.942, 0.0, 1.7884], [8.942, 1.7884, 0.0], [7.1536, 0.0, 3.5768], [7.1536, 1.7884, 5.3652], [8.942, 0.0, 5.3652], [8.942, 1.7884, 3.5768], [7.1536, 0.0, 7.1536], [7.1536, 1.7884, 8.942], [8.942, 0.0, 8.942], [8.942, 1.7884, 7.1536], [7.1536, 3.5768, 0.0], [7.1536, 5.3652, 1.7884], [8.942, 3.5768, 1.7884], [8.942, 5.3652, 0.0], [7.1536, 3.5768, 3.5768], [7.1536, 5.3652, 5.3652], [8.942, 3.5768, 5.3652], [8.942, 5.3652, 3.5768], [7.1536, 3.5768, 7.1536], [7.1536, 5.3652, 8.942], [8.942, 3.5768, 8.942], [8.942, 5.3652, 7.1536], [7.1536, 7.1536, 0.0], [7.1536, 8.942, 1.7884], [8.942, 7.1536, 1.7884], [8.942, 8.942, 0.0], [7.1536, 7.1536, 3.5768], [7.1536, 8.942, 5.3652], [8.942, 7.1536, 5.3652], [8.942, 8.942, 3.5768], [7.1536, 7.1536, 7.1536], [7.1536, 8.942, 8.942], [8.942, 7.1536, 8.942], [8.942, 8.942, 7.1536]]}, "relaxed_by_dft_angstrom": {"symbols": ["Cu", "Cu", "Cu", "Cu", "Cu", "Cu", "Cu", "Cu", "Cu", "Cu", "Cu", "Cu", "Cu", "Cu", "Cu", "Cu", "Cu", "Cu", "Cu", "Cu", "Cu", "Cu", "Cu", "Cu", "Cu", "Cu", "Cu", "Cu", "Cu", "Cu", "Cu", "Cu", "Cu", "Cu", "Cu", "Cu", "Cu", "Cu", "Cu", "Cu", "Cu", "Cu", "Cu", "Cu", "Cu", "Cu", "Cu", "Cu", "Cu", "Cu", "Cu", "Cu", "Cu", "Cu", "Cu", "Cu", "Cu", "Cu", "Cu", "Cu", "Cu", "Cu", "Cu", "Cu", "Cu", "Cu", "Cu", "Cu", "Cu", "Cu", "Cu", "Cu", "Cu", "Cu", "Cu", "Cu", "Cu", "Cu", "Cu", "Cu", "Cu", "Cu", "Cu", "Cu", "Cu", "Cu", "Cu", "Cu", "Cu", "Cu", "Cu", "Cu", "Cu", "Cu", "Cu", "Cu", "Cu", "Cu", "Cu", "Cu", "Cu", "Cu", "Cu", "Cu", "Cu", "Cu", "Cu", "Cu"], "cell": [[10.7304, 0.0, 0.0], [0.0, 10.7304, 0.0], [0.0, 0.0, 10.7304]], "positions": [[-0.0, -0.0, -0.0], [-0.0, 1.7884, 1.7884], [1.7884, -0.0, 1.7884], [1.7884, 1.7884, -0.0], [-0.0, -0.0, 3.5768], [-0.0, 1.7884, 5.3652], [1.7884, -0.0, 5.3652], [1.7884, 1.7884, 3.5768], [-0.0, -0.0, 7.1536], [-0.0, 1.7884, 8.942], [1.7884, -0.0, 8.942], [1.7884, 1.7884, 7.1536], [-0.0, 3.5768, -0.0], [-0.0, 5.3652, 1.7884], [1.7884, 3.5768, 1.7884], [1.7884, 5.3652, -0.0], [-0.0, 3.5768, 3.5768], [-0.0, 5.3652, 5.3652], [1.7884, 3.5768, 5.3652], [1.7884, 5.3652, 3.5768], [-0.0, 3.5768, 7.1536], [-0.0, 5.3652, 8.942], [1.7884, 3.5768, 8.942], [1.7884, 5.3652, 7.1536], [-0.0, 7.1536, -0.0], [-0.0, 8.942, 1.7884], [1.7884, 7.1536, 1.7884], [1.7884, 8.942, -0.0], [-0.0, 7.1536, 3.5768], [-0.0, 8.942, 5.3652], [1.7884, 7.1536, 5.3652], [1.7884, 8.942, 3.5768], [-0.0, 7.1536, 7.1536], [-0.0, 8.942, 8.942], [1.7884, 7.1536, 8.942], [1.7884, 8.942, 7.1536], [3.5768, -0.0, -0.0], [3.5768, 1.7884, 1.7884], [5.3652, -0.0, 1.7884], [5.3652, 1.7884, -0.0], [3.5768, -0.0, 3.5768], [3.5768, 1.7884, 5.3652], [5.3652, -0.0, 5.3652], [5.3652, 1.7884, 3.5768], [3.5768, -0.0, 7.1536], [3.5768, 1.7884, 8.942], [5.3652, -0.0, 8.942], [5.3652, 1.7884, 7.1536], [3.5768, 3.5768, -0.0], [3.5768, 5.3652, 1.7884], [5.3652, 3.5768, 1.7884], [5.3652, 5.3652, -0.0], [3.5768, 3.5768, 3.5768], [3.5768, 5.3652, 5.3652], [5.3652, 3.5768, 5.3652], [5.3652, 5.3652, 3.5768], [3.5768, 3.5768, 7.1536], [3.5768, 5.3652, 8.942], [5.3652, 3.5768, 8.942], [5.3652, 5.3652, 7.1536], [3.5768, 7.1536, -0.0], [3.5768, 8.942, 1.7884], [5.3652, 7.1536, 1.7884], [5.3652, 8.942, -0.0], [3.5768, 7.1536, 3.5768], [3.5768, 8.942, 5.3652], [5.3652, 7.1536, 5.3652], [5.3652, 8.942, 3.5768], [3.5768, 7.1536, 7.1536], [3.5768, 8.942, 8.942], [5.3652, 7.1536, 8.942], [5.3652, 8.942, 7.1536], [7.1536, -0.0, -0.0], [7.1536, 1.7884, 1.7884], [8.942, -0.0, 1.7884], [8.942, 1.7884, -0.0], [7.1536, -0.0, 3.5768], [7.1536, 1.7884, 5.3652], [8.942, -0.0, 5.3652], [8.942, 1.7884, 3.5768], [7.1536, -0.0, 7.1536], [7.1536, 1.7884, 8.942], [8.942, -0.0, 8.942], [8.942, 1.7884, 7.1536], [7.1536, 3.5768, -0.0], [7.1536, 5.3652, 1.7884], [8.942, 3.5768, 1.7884], [8.942, 5.3652, -0.0], [7.1536, 3.5768, 3.5768], [7.1536, 5.3652, 5.3652], [8.942, 3.5768, 5.3652], [8.942, 5.3652, 3.5768], [7.1536, 3.5768, 7.1536], [7.1536, 5.3652, 8.942], [8.942, 3.5768, 8.942], [8.942, 5.3652, 7.1536], [7.1536, 7.1536, -0.0], [7.1536, 8.942, 1.7884], [8.942, 7.1536, 1.7884], [8.942, 8.942, -0.0], [7.1536, 7.1536, 3.5768], [7.1536, 8.942, 5.3652], [8.942, 7.1536, 5.3652], [8.942, 8.942, 3.5768], [7.1536, 7.1536, 7.1536], [7.1536, 8.942, 8.942], [8.942, 7.1536, 8.942], [8.942, 8.942, 7.1536]]}}, {"cell": "grain with one Re", "site": "in place of one Cu, 12 neighbours at 2.56 Å and the next at 3.58", "energy_from_the_grain_eV": 0.0, "dft_version": "0.2.0", "k_mesh": [6, 6, 6], "energy_eV": -720420.9565635448, "stress_GPa": [[-0.6182, 0.0, -0.0], [0.0, -0.6182, -0.0], [-0.0, -0.0, -0.6182]], "total_site_moment_bohr_magnetons": 0.0, "start_made_by": "relaxation in the learned potential PET-OMat", "start_angstrom": {"symbols": ["Re", "Cu", "Cu", "Cu", "Cu", "Cu", "Cu", "Cu", "Cu", "Cu", "Cu", "Cu", "Cu", "Cu", "Cu", "Cu", "Cu", "Cu", "Cu", "Cu", "Cu", "Cu", "Cu", "Cu", "Cu", "Cu", "Cu", "Cu", "Cu", "Cu", "Cu", "Cu", "Cu", "Cu", "Cu", "Cu", "Cu", "Cu", "Cu", "Cu", "Cu", "Cu", "Cu", "Cu", "Cu", "Cu", "Cu", "Cu", "Cu", "Cu", "Cu", "Cu", "Cu", "Cu", "Cu", "Cu", "Cu", "Cu", "Cu", "Cu", "Cu", "Cu", "Cu", "Cu", "Cu", "Cu", "Cu", "Cu", "Cu", "Cu", "Cu", "Cu", "Cu", "Cu", "Cu", "Cu", "Cu", "Cu", "Cu", "Cu", "Cu", "Cu", "Cu", "Cu", "Cu", "Cu", "Cu", "Cu", "Cu", "Cu", "Cu", "Cu", "Cu", "Cu", "Cu", "Cu", "Cu", "Cu", "Cu", "Cu", "Cu", "Cu", "Cu", "Cu", "Cu", "Cu", "Cu", "Cu"], "cell": [[10.7304, 0.0, 0.0], [0.0, 10.7304, 0.0], [0.0, 0.0, 10.7304]], "positions": [[0.001141, 0.002503, 0.005775], [0.001141, 1.810221, 1.813493], [1.80886, 0.002503, 1.813493], [1.80886, 1.810221, 0.005775], [0.001141, 0.002503, 3.587338], [0.001141, 1.792723, 5.370975], [1.791361, 0.002503, 5.370975], [1.795066, 1.796428, 3.591203], [0.001141, 0.002503, 7.154612], [0.001141, 1.810221, 8.928457], [1.80886, 0.002503, 8.928457], [1.795066, 1.796428, 7.150747], [0.001141, 3.584066, 0.005775], [0.001141, 5.367703, 1.795995], [1.795066, 3.587931, 1.7997], [1.791361, 5.367703, 0.005775], [0.001141, 3.586106, 3.589378], [0.001141, 5.367703, 5.370975], [1.791661, 3.582869, 5.370975], [1.791661, 5.367703, 3.586141], [0.001141, 3.586106, 7.152572], [0.001141, 5.367703, 8.945955], [1.795066, 3.587931, 8.94225], [1.791661, 5.367703, 7.155809], [0.001141, 7.15134, 0.005775], [0.001141, 8.925185, 1.813493], [1.795066, 7.147475, 1.7997], [1.80886, 8.925185, 0.005775], [0.001141, 7.1493, 3.589378], [0.001141, 8.942683, 5.370975], [1.791661, 7.152537, 5.370975], [1.795066, 8.938978, 3.591203], [0.001141, 7.1493, 7.152572], [0.001141, 8.925185, 8.928457], [1.795066, 7.147475, 8.94225], [1.795066, 8.938978, 7.150747], [3.582705, 0.002503, 0.005775], [3.586569, 1.796428, 1.7997], [5.366341, 0.002503, 1.795995], [5.366341, 1.792723, 0.005775], [3.584744, 0.002503, 3.589378], [3.581508, 1.793022, 5.370975], [5.366341, 0.002503, 5.370975], [5.366341, 1.793022, 3.586141], [3.584744, 0.002503, 7.152572], [3.586569, 1.796428, 8.94225], [5.366341, 0.002503, 8.945955], [5.366341, 1.793022, 7.155809], [3.584744, 3.586106, 0.005775], [3.581508, 5.367703, 1.796294], [5.366341, 3.582869, 1.796294], [5.366341, 5.367703, 0.005775], [3.581397, 3.582759, 3.586031], [3.58013, 5.367703, 5.370975], [5.366341, 3.581491, 5.370975], [5.366341, 5.367703, 3.584763], [3.581397, 3.582759, 7.155919], [3.581508, 5.367703, 8.945656], [5.366341, 3.582869, 8.945656], [5.366341, 5.367703, 7.157187], [3.584744, 7.1493, 0.005775], [3.586569, 8.938978, 1.7997], [5.366341, 7.152537, 1.796294], [5.366341, 8.942683, 0.005775], [3.581397, 7.152647, 3.586031], [3.581508, 8.942384, 5.370975], [5.366341, 7.153915, 5.370975], [5.366341, 8.942384, 3.586141], [3.581397, 7.152647, 7.155919], [3.586569, 8.938978, 8.94225], [5.366341, 7.152537, 8.945656], [5.366341, 8.942384, 7.155809], [7.149978, 0.002503, 0.005775], [7.146114, 1.796428, 1.7997], [8.923823, 0.002503, 1.813493], [8.923823, 1.810221, 0.005775], [7.147939, 0.002503, 3.589378], [7.151175, 1.793022, 5.370975], [8.941321, 0.002503, 5.370975], [8.937617, 1.796428, 3.591203], [7.147939, 0.002503, 7.152572], [7.146114, 1.796428, 8.94225], [8.923823, 0.002503, 8.928457], [8.937617, 1.796428, 7.150747], [7.147939, 3.586106, 0.005775], [7.151175, 5.367703, 1.796294], [8.937617, 3.587931, 1.7997], [8.941321, 5.367703, 0.005775], [7.151286, 3.582759, 3.586031], [7.152553, 5.367703, 5.370975], [8.941022, 3.582869, 5.370975], [8.941022, 5.367703, 3.586141], [7.151286, 3.582759, 7.155919], [7.151175, 5.367703, 8.945656], [8.937617, 3.587931, 8.94225], [8.941022, 5.367703, 7.155809], [7.147939, 7.1493, 0.005775], [7.146114, 8.938978, 1.7997], [8.937617, 7.147475, 1.7997], [8.923823, 8.925185, 0.005775], [7.151286, 7.152647, 3.586031], [7.151175, 8.942384, 5.370975], [8.941022, 7.152537, 5.370975], [8.937617, 8.938978, 3.591203], [7.151286, 7.152647, 7.155919], [7.146114, 8.938978, 8.94225], [8.937617, 7.147475, 8.94225], [8.937617, 8.938978, 7.150747]]}, "relaxed_by_dft_angstrom": {"symbols": ["Re", "Cu", "Cu", "Cu", "Cu", "Cu", "Cu", "Cu", "Cu", "Cu", "Cu", "Cu", "Cu", "Cu", "Cu", "Cu", "Cu", "Cu", "Cu", "Cu", "Cu", "Cu", "Cu", "Cu", "Cu", "Cu", "Cu", "Cu", "Cu", "Cu", "Cu", "Cu", "Cu", "Cu", "Cu", "Cu", "Cu", "Cu", "Cu", "Cu", "Cu", "Cu", "Cu", "Cu", "Cu", "Cu", "Cu", "Cu", "Cu", "Cu", "Cu", "Cu", "Cu", "Cu", "Cu", "Cu", "Cu", "Cu", "Cu", "Cu", "Cu", "Cu", "Cu", "Cu", "Cu", "Cu", "Cu", "Cu", "Cu", "Cu", "Cu", "Cu", "Cu", "Cu", "Cu", "Cu", "Cu", "Cu", "Cu", "Cu", "Cu", "Cu", "Cu", "Cu", "Cu", "Cu", "Cu", "Cu", "Cu", "Cu", "Cu", "Cu", "Cu", "Cu", "Cu", "Cu", "Cu", "Cu", "Cu", "Cu", "Cu", "Cu", "Cu", "Cu", "Cu", "Cu", "Cu", "Cu"], "cell": [[10.7304, 0.0, 0.0], [0.0, 10.7304, 0.0], [0.0, 0.0, 10.7304]], "positions": [[0.001141, 0.002503, 0.005775], [0.001141, 1.810221, 1.813493], [1.808859, 0.002503, 1.813493], [1.808859, 1.810221, 0.005775], [0.001141, 0.002503, 3.587338], [0.001141, 1.792723, 5.370975], [1.791361, 0.002503, 5.370975], [1.795066, 1.796428, 3.591203], [0.001141, 0.002503, 7.154612], [0.001141, 1.810221, 8.928457], [1.808859, 0.002503, 8.928457], [1.795066, 1.796428, 7.150747], [0.001141, 3.584066, 0.005775], [0.001141, 5.367703, 1.795995], [1.795066, 3.587931, 1.7997], [1.791361, 5.367703, 0.005775], [0.001141, 3.586106, 3.589378], [0.001141, 5.367703, 5.370975], [1.79166, 3.582869, 5.370975], [1.79166, 5.367703, 3.586141], [0.001141, 3.586106, 7.152572], [0.001141, 5.367703, 8.945955], [1.795066, 3.587931, 8.94225], [1.79166, 5.367703, 7.155809], [0.001141, 7.15134, 0.005775], [0.001141, 8.925185, 1.813493], [1.795066, 7.147475, 1.7997], [1.808859, 8.925185, 0.005775], [0.001141, 7.1493, 3.589378], [0.001141, 8.942683, 5.370975], [1.79166, 7.152537, 5.370975], [1.795066, 8.938978, 3.591203], [0.001141, 7.1493, 7.152572], [0.001141, 8.925185, 8.928457], [1.795066, 7.147475, 8.94225], [1.795066, 8.938978, 7.150747], [3.582704, 0.002503, 0.005775], [3.586569, 1.796428, 1.7997], [5.366341, 0.002503, 1.795995], [5.366341, 1.792723, 0.005775], [3.584744, 0.002503, 3.589378], [3.581507, 1.793022, 5.370975], [5.366341, 0.002503, 5.370975], [5.366341, 1.793022, 3.586141], [3.584744, 0.002503, 7.152572], [3.586569, 1.796428, 8.94225], [5.366341, 0.002503, 8.945955], [5.366341, 1.793022, 7.155809], [3.584744, 3.586106, 0.005775], [3.581507, 5.367703, 1.796294], [5.366341, 3.582869, 1.796294], [5.366341, 5.367703, 0.005775], [3.581397, 3.582759, 3.586031], [3.580129, 5.367703, 5.370975], [5.366341, 3.581491, 5.370975], [5.366341, 5.367703, 3.584763], [3.581397, 3.582759, 7.155919], [3.581507, 5.367703, 8.945656], [5.366341, 3.582869, 8.945656], [5.366341, 5.367703, 7.157187], [3.584744, 7.1493, 0.005775], [3.586569, 8.938978, 1.7997], [5.366341, 7.152537, 1.796294], [5.366341, 8.942683, 0.005775], [3.581397, 7.152647, 3.586031], [3.581507, 8.942384, 5.370975], [5.366341, 7.153915, 5.370975], [5.366341, 8.942384, 3.586141], [3.581397, 7.152647, 7.155919], [3.586569, 8.938978, 8.94225], [5.366341, 7.152537, 8.945656], [5.366341, 8.942384, 7.155809], [7.149978, 0.002503, 0.005775], [7.146113, 1.796428, 1.7997], [8.923823, 0.002503, 1.813493], [8.923823, 1.810221, 0.005775], [7.147938, 0.002503, 3.589378], [7.151175, 1.793022, 5.370975], [8.941321, 0.002503, 5.370975], [8.937616, 1.796428, 3.591203], [7.147938, 0.002503, 7.152572], [7.146113, 1.796428, 8.94225], [8.923823, 0.002503, 8.928457], [8.937616, 1.796428, 7.150747], [7.147938, 3.586106, 0.005775], [7.151175, 5.367703, 1.796294], [8.937616, 3.587931, 1.7997], [8.941321, 5.367703, 0.005775], [7.151285, 3.582759, 3.586031], [7.152553, 5.367703, 5.370975], [8.941022, 3.582869, 5.370975], [8.941022, 5.367703, 3.586141], [7.151285, 3.582759, 7.155919], [7.151175, 5.367703, 8.945656], [8.937616, 3.587931, 8.94225], [8.941022, 5.367703, 7.155809], [7.147938, 7.1493, 0.005775], [7.146113, 8.938978, 1.7997], [8.937616, 7.147475, 1.7997], [8.923823, 8.925185, 0.005775], [7.151285, 7.152647, 3.586031], [7.151175, 8.942384, 5.370975], [8.941022, 7.152537, 5.370975], [8.937616, 8.938978, 3.591203], [7.151285, 7.152647, 7.155919], [7.146113, 8.938978, 8.94225], [8.937616, 7.147475, 8.94225], [8.937616, 8.938978, 7.150747]]}}, {"cell": "clean Σ5(210) tilt boundary", "dft_version": "0.2.0", "k_mesh": [5, 4, 2], "energy_eV": -583541.2245810655, "stress_GPa": [[1.6863, 0.0022, -0.0422], [0.0022, 2.2322, -0.0148], [-0.0422, -0.0148, 0.4077]], "total_site_moment_bohr_magnetons": 0.0, "start_made_by": "relaxation in the learned potential PET-OMat", "start_angstrom": {"symbols": ["Cu", "Cu", "Cu", "Cu", "Cu", "Cu", "Cu", "Cu", "Cu", "Cu", "Cu", "Cu", "Cu", "Cu", "Cu", "Cu", "Cu", "Cu", "Cu", "Cu", "Cu", "Cu", "Cu", "Cu", "Cu", "Cu", "Cu", "Cu", "Cu", "Cu", "Cu", "Cu", "Cu", "Cu", "Cu", "Cu", "Cu", "Cu", "Cu", "Cu", "Cu", "Cu", "Cu", "Cu", "Cu", "Cu", "Cu", "Cu", "Cu", "Cu", "Cu", "Cu", "Cu", "Cu", "Cu", "Cu", "Cu", "Cu", "Cu", "Cu", "Cu", "Cu", "Cu", "Cu", "Cu", "Cu", "Cu", "Cu", "Cu", "Cu", "Cu", "Cu", "Cu", "Cu", "Cu", "Cu", "Cu", "Cu", "Cu", "Cu", "Cu", "Cu", "Cu", "Cu", "Cu", "Cu", "Cu", "Cu"], "cell": [[7.1536, 0.0, 0.0], [0.0, 7.997968, -0.0], [1.758593, 0.866447, 18.300013]], "positions": [[3.562939, 0.94351, 14.136372], [5.345896, 2.512504, 15.267033], [3.558247, 4.099285, 15.811182], [3.557075, 1.659672, 16.693875], [5.344671, 3.305756, 17.542357], [7.162472, 0.019972, 0.011272], [1.796867, 1.599619, 0.7802], [3.584463, 3.245703, 1.628682], [3.583291, 0.806091, 2.511375], [1.795642, 2.392871, 3.055524], [1.790199, 7.960849, 4.186185], [5.35631, 2.478692, 12.999108], [3.5673, 4.066663, 12.468196], [3.568505, 1.630725, 11.571535], [5.35801, 3.269943, 10.727348], [1.781552, 0.850951, 9.980081], [3.570769, 2.452688, 9.161279], [5.359986, 4.054424, 8.342476], [1.783528, 1.635432, 7.595209], [3.573033, 3.27465, 6.751022], [3.574239, 0.838712, 5.854361], [1.785228, 2.426683, 5.32345], [5.351339, 4.942494, 14.136372], [7.134296, 6.511488, 15.267033], [5.346647, 8.098268, 15.811182], [5.345475, 5.658656, 16.693875], [7.133071, 7.30474, 17.542357], [1.797272, 4.018956, 0.011272], [3.585267, 5.598603, 0.7802], [5.372863, 7.244687, 1.628682], [5.371691, 4.805074, 2.511375], [3.584042, 6.391855, 3.055524], [3.578599, 3.961865, 4.186185], [7.14471, 6.477676, 12.999108], [5.3557, 8.065647, 12.468196], [5.356905, 5.629709, 11.571535], [7.14641, 7.268927, 10.727348], [3.569952, 4.849935, 9.980081], [5.359169, 6.451671, 9.161279], [7.148386, 8.053408, 8.342476], [3.571928, 5.634416, 7.595209], [5.361433, 7.273634, 6.751022], [5.362639, 4.837696, 5.854361], [3.573628, 6.425667, 5.32345], [7.139739, 0.94351, 14.136372], [1.769096, 2.512504, 15.267033], [7.135047, 4.099285, 15.811182], [7.133875, 1.659672, 16.693875], [1.767871, 3.305756, 17.542357], [3.585672, 0.019972, 0.011272], [5.373667, 1.599619, 0.7802], [7.161263, 3.245703, 1.628682], [7.160091, 0.806091, 2.511375], [5.372442, 2.392871, 3.055524], [5.366999, 7.960849, 4.186185], [1.77951, 2.478692, 12.999108], [7.1441, 4.066663, 12.468196], [7.145305, 1.630725, 11.571535], [1.78121, 3.269943, 10.727348], [5.358352, 0.850951, 9.980081], [7.147569, 2.452688, 9.161279], [1.783186, 4.054424, 8.342476], [5.360328, 1.635432, 7.595209], [7.149833, 3.27465, 6.751022], [7.151039, 0.838712, 5.854361], [5.362028, 2.426683, 5.32345], [1.774539, 4.942494, 14.136372], [3.557496, 6.511488, 15.267033], [1.769847, 8.098268, 15.811182], [1.768675, 5.658656, 16.693875], [3.556271, 7.30474, 17.542357], [5.374072, 4.018956, 0.011272], [7.162067, 5.598603, 0.7802], [1.796063, 7.244687, 1.628682], [1.794891, 4.805074, 2.511375], [7.160842, 6.391855, 3.055524], [7.155399, 3.961865, 4.186185], [3.56791, 6.477676, 12.999108], [1.7789, 8.065647, 12.468196], [1.780105, 5.629709, 11.571535], [3.56961, 7.268927, 10.727348], [7.146752, 4.849935, 9.980081], [1.782369, 6.451671, 9.161279], [3.571586, 8.053408, 8.342476], [7.148728, 5.634416, 7.595209], [1.784633, 7.273634, 6.751022], [1.785839, 4.837696, 5.854361], [7.150428, 6.425667, 5.32345]]}, "relaxed_by_dft_angstrom": {"symbols": ["Cu", "Cu", "Cu", "Cu", "Cu", "Cu", "Cu", "Cu", "Cu", "Cu", "Cu", "Cu", "Cu", "Cu", "Cu", "Cu", "Cu", "Cu", "Cu", "Cu", "Cu", "Cu", "Cu", "Cu", "Cu", "Cu", "Cu", "Cu", "Cu", "Cu", "Cu", "Cu", "Cu", "Cu", "Cu", "Cu", "Cu", "Cu", "Cu", "Cu", "Cu", "Cu", "Cu", "Cu", "Cu", "Cu", "Cu", "Cu", "Cu", "Cu", "Cu", "Cu", "Cu", "Cu", "Cu", "Cu", "Cu", "Cu", "Cu", "Cu", "Cu", "Cu", "Cu", "Cu", "Cu", "Cu", "Cu", "Cu", "Cu", "Cu", "Cu", "Cu", "Cu", "Cu", "Cu", "Cu", "Cu", "Cu", "Cu", "Cu", "Cu", "Cu", "Cu", "Cu", "Cu", "Cu", "Cu", "Cu"], "cell": [[7.1536, 0.0, 0.0], [0.0, 7.997968, 0.0], [1.758593, 0.866447, 18.300013]], "positions": [[3.562939, 0.94351, 14.136372], [5.345896, 2.512504, 15.267033], [3.558247, 4.099284, 15.811182], [3.557075, 1.659672, 16.693875], [5.344671, 3.305756, 17.542357], [7.162473, 0.019972, 0.011272], [1.796867, 1.599619, 0.7802], [3.584463, 3.245703, 1.628682], [3.583291, 0.806091, 2.511375], [1.795642, 2.392871, 3.055524], [1.790199, 7.960849, 4.186185], [5.35631, 2.478692, 12.999108], [3.5673, 4.066663, 12.468196], [3.568505, 1.630725, 11.571535], [5.35801, 3.269943, 10.727348], [1.781552, 0.850951, 9.980081], [3.570769, 2.452687, 9.161279], [5.359986, 4.054424, 8.342476], [1.783528, 1.635432, 7.595209], [3.573033, 3.27465, 6.751022], [3.574239, 0.838712, 5.854361], [1.785228, 2.426683, 5.32345], [5.351339, 4.942494, 14.136372], [7.134296, 6.511488, 15.267033], [5.346647, 8.098268, 15.811182], [5.345475, 5.658656, 16.693875], [7.133071, 7.30474, 17.542357], [1.797273, 4.018956, 0.011272], [3.585267, 5.598603, 0.7802], [5.372863, 7.244687, 1.628682], [5.371691, 4.805075, 2.511375], [3.584042, 6.391855, 3.055524], [3.578599, 3.961865, 4.186185], [7.14471, 6.477676, 12.999108], [5.3557, 8.065647, 12.468196], [5.356905, 5.629709, 11.571535], [7.14641, 7.268927, 10.727348], [3.569952, 4.849935, 9.980081], [5.359169, 6.451672, 9.161279], [7.148386, 8.053408, 8.342476], [3.571928, 5.634416, 7.595209], [5.361433, 7.273634, 6.751022], [5.362639, 4.837696, 5.854361], [3.573628, 6.425667, 5.32345], [7.139739, 0.94351, 14.136372], [1.769096, 2.512504, 15.267033], [7.135047, 4.099284, 15.811182], [7.133875, 1.659672, 16.693875], [1.767871, 3.305756, 17.542357], [3.585673, 0.019972, 0.011272], [5.373667, 1.599619, 0.7802], [7.161263, 3.245703, 1.628682], [7.160091, 0.806091, 2.511375], [5.372442, 2.392871, 3.055524], [5.366999, 7.960849, 4.186185], [1.77951, 2.478692, 12.999108], [7.1441, 4.066663, 12.468196], [7.145305, 1.630725, 11.571535], [1.78121, 3.269943, 10.727348], [5.358352, 0.850951, 9.980081], [7.147569, 2.452687, 9.161279], [1.783186, 4.054424, 8.342476], [5.360328, 1.635432, 7.595209], [7.149833, 3.27465, 6.751022], [7.151039, 0.838712, 5.854361], [5.362028, 2.426683, 5.32345], [1.774539, 4.942494, 14.136372], [3.557496, 6.511488, 15.267033], [1.769847, 8.098268, 15.811182], [1.768675, 5.658656, 16.693875], [3.556271, 7.30474, 17.542357], [5.374073, 4.018956, 0.011272], [7.162067, 5.598603, 0.7802], [1.796063, 7.244687, 1.628682], [1.794891, 4.805075, 2.511375], [7.160842, 6.391855, 3.055524], [7.155399, 3.961865, 4.186185], [3.56791, 6.477676, 12.999108], [1.7789, 8.065647, 12.468196], [1.780105, 5.629709, 11.571535], [3.56961, 7.268927, 10.727348], [7.146752, 4.849935, 9.980081], [1.782369, 6.451672, 9.161279], [3.571586, 8.053408, 8.342476], [7.148728, 5.634416, 7.595209], [1.784633, 7.273634, 6.751022], [1.785839, 4.837696, 5.854361], [7.150428, 6.425667, 5.32345]]}}, {"cell": "Σ5(210) tilt boundary with one Re", "site": "in place of one Cu, 0.0 Å from site 3, 12 neighbours at 2.60–2.69 Å and the next at 3.51", "energy_from_the_grain_eV": -0.362, "dft_version": "0.2.0", "k_mesh": [5, 4, 2], "energy_eV": -587789.1768431255, "stress_GPa": [[1.4341, -0.0085, -0.0617], [-0.0085, 2.1446, 0.0787], [-0.0617, 0.0787, -0.1875]], "total_site_moment_bohr_magnetons": 0.0, "start_made_by": "relaxation in the learned potential PET-OMat", "start_angstrom": {"symbols": ["Cu", "Cu", "Cu", "Cu", "Cu", "Cu", "Cu", "Cu", "Cu", "Cu", "Cu", "Cu", "Cu", "Cu", "Cu", "Cu", "Cu", "Cu", "Cu", "Cu", "Cu", "Cu", "Cu", "Cu", "Cu", "Cu", "Cu", "Cu", "Cu", "Cu", "Cu", "Cu", "Cu", "Cu", "Cu", "Cu", "Cu", "Cu", "Cu", "Cu", "Cu", "Cu", "Cu", "Cu", "Cu", "Cu", "Cu", "Cu", "Cu", "Cu", "Cu", "Cu", "Cu", "Cu", "Cu", "Cu", "Cu", "Cu", "Cu", "Cu", "Cu", "Cu", "Cu", "Cu", "Cu", "Cu", "Cu", "Cu", "Cu", "Cu", "Cu", "Cu", "Cu", "Cu", "Cu", "Cu", "Re", "Cu", "Cu", "Cu", "Cu", "Cu", "Cu", "Cu", "Cu", "Cu", "Cu", "Cu"], "cell": [[7.1536, 0.0, 0.0], [0.0, 7.997968, 0.0], [1.758593, 0.866447, 18.300013]], "positions": [[3.565687, 0.944434, 14.142642], [5.346314, 2.505769, 15.270227], [3.558286, 4.095154, 15.801751], [3.554216, 1.661474, 16.698104], [5.344078, 3.30543, 17.536025], [7.161766, 0.026266, 0.023423], [1.793144, 1.603349, 0.783491], [3.582971, 3.239098, 1.61049], [3.58143, 0.815432, 2.495667], [1.798625, 2.404855, 3.060193], [1.808058, 7.969846, 4.190863], [5.357508, 2.483281, 13.005491], [3.566844, 4.07067, 12.478074], [3.568825, 1.632545, 11.582597], [5.358311, 3.273137, 10.739953], [1.78022, 0.854264, 9.990824], [3.571248, 2.452518, 9.181427], [5.359014, 4.057207, 8.362581], [1.782047, 1.636403, 7.607028], [3.573766, 3.264262, 6.782616], [3.57509, 0.84166, 5.883201], [1.794734, 2.430555, 5.334371], [5.352774, 4.944574, 14.138411], [7.133523, 6.511801, 15.271583], [5.345253, 8.095725, 15.82143], [5.345032, 5.657973, 16.693334], [7.134579, 7.309672, 17.545189], [1.79743, 4.020396, 0.000295], [3.583802, 5.606561, 0.777125], [5.381897, 7.253143, 1.633729], [5.345058, 4.812973, 2.498456], [3.582905, 6.416455, 3.056168], [3.579718, 3.983858, 4.191578], [7.144526, 6.481503, 13.004212], [5.355177, 8.068923, 12.475476], [5.356765, 5.634596, 11.578414], [7.147069, 7.273952, 10.735023], [3.570438, 4.854208, 9.991833], [5.359977, 6.458567, 9.169777], [7.14908, 8.059348, 8.344105], [3.572544, 5.641508, 7.607754], [5.374321, 7.278905, 6.755181], [5.336793, 4.840993, 5.878423], [3.574521, 6.446082, 5.33221], [7.137602, 0.941035, 14.144142], [1.76822, 2.506504, 15.2685], [7.134426, 4.09593, 15.802352], [7.135659, 1.660615, 16.698109], [1.766853, 3.307973, 17.540391], [3.584825, 0.022827, 0.013615], [5.375206, 1.602687, 0.783239], [7.159955, 3.258881, 1.625591], [7.15976, 0.8083, 2.549377], [5.3663, 2.402741, 3.059339], [5.349587, 7.970115, 4.190756], [1.778661, 2.482143, 13.004004], [7.14516, 4.071256, 12.469634], [7.145456, 1.631766, 11.58346], [1.781349, 3.273493, 10.739123], [5.360706, 0.854198, 9.990577], [7.147882, 2.455311, 9.17459], [1.785535, 4.057474, 8.362124], [5.362985, 1.636311, 7.606641], [7.151174, 3.284138, 6.767597], [7.152367, 0.836221, 5.824839], [5.355586, 2.431216, 5.33434], [1.773324, 4.945012, 14.142633], [3.557218, 6.51041, 15.27215], [1.770189, 8.097276, 15.814263], [1.767833, 5.656895, 16.694687], [3.553392, 7.309811, 17.545388], [5.372036, 4.020716, 0.000707], [7.161452, 5.602449, 0.771836], [1.784733, 7.253064, 1.633779], [1.819057, 4.813461, 2.500137], [7.15942, 6.361366, 3.061053], [7.154732, 3.940874, 4.19387], [3.568192, 6.481965, 13.005222], [1.779784, 8.069173, 12.478046], [1.780817, 5.634331, 11.579712], [3.569677, 7.27328, 10.73476], [7.147139, 4.853953, 9.988693], [1.782619, 6.458301, 9.170017], [3.57211, 8.055747, 8.35182], [7.149582, 5.640884, 7.615074], [1.773342, 7.279129, 6.754822], [1.813527, 4.840576, 5.876265], [7.151424, 6.384548, 5.3237]]}, "relaxed_by_dft_angstrom": {"symbols": ["Cu", "Cu", "Cu", "Cu", "Cu", "Cu", "Cu", "Cu", "Cu", "Cu", "Cu", "Cu", "Cu", "Cu", "Cu", "Cu", "Cu", "Cu", "Cu", "Cu", "Cu", "Cu", "Cu", "Cu", "Cu", "Cu", "Cu", "Cu", "Cu", "Cu", "Cu", "Cu", "Cu", "Cu", "Cu", "Cu", "Cu", "Cu", "Cu", "Cu", "Cu", "Cu", "Cu", "Cu", "Cu", "Cu", "Cu", "Cu", "Cu", "Cu", "Cu", "Cu", "Cu", "Cu", "Cu", "Cu", "Cu", "Cu", "Cu", "Cu", "Cu", "Cu", "Cu", "Cu", "Cu", "Cu", "Cu", "Cu", "Cu", "Cu", "Cu", "Cu", "Cu", "Cu", "Cu", "Cu", "Re", "Cu", "Cu", "Cu", "Cu", "Cu", "Cu", "Cu", "Cu", "Cu", "Cu", "Cu"], "cell": [[7.1536, 0.0, 0.0], [0.0, 7.997968, 0.0], [1.758593, 0.866447, 18.300013]], "positions": [[3.564666, 0.938929, 14.144358], [5.344824, 2.502876, 15.267946], [3.556496, 4.091127, 15.81519], [3.553081, 1.662389, 16.700708], [5.345117, 3.30125, 17.536564], [7.161077, 0.028555, 0.019485], [1.792745, 1.607474, 0.786216], [3.583386, 3.242655, 1.610837], [3.58135, 0.817235, 2.484636], [1.796223, 2.409547, 3.060793], [1.807504, 7.981001, 4.191712], [5.356558, 2.48045, 13.006447], [3.567488, 4.068208, 12.462911], [3.570173, 1.633107, 11.585511], [5.361061, 3.271786, 10.740347], [1.779552, 0.856128, 9.991707], [3.571557, 2.45133, 9.182471], [5.357851, 4.057753, 8.365723], [1.7834, 1.638226, 7.606891], [3.573634, 3.267819, 6.783558], [3.574736, 0.839109, 5.892451], [1.794023, 2.431678, 5.338168], [5.349853, 4.936724, 14.137985], [7.133404, 6.509321, 15.266414], [5.345552, 8.095461, 15.831843], [5.346192, 5.652535, 16.687632], [7.134619, 7.311044, 17.538121], [1.797979, 4.021076, -0.005236], [3.585027, 5.611035, 0.767112], [5.380889, 7.253185, 1.632578], [5.345603, 4.81454, 2.468498], [3.582395, 6.415711, 3.055814], [3.578379, 3.993383, 4.192378], [7.145898, 6.474541, 13.002963], [5.356036, 8.065706, 12.470108], [5.356607, 5.635302, 11.580827], [7.147315, 7.273457, 10.73653], [3.571834, 4.853353, 9.993295], [5.361615, 6.461947, 9.171701], [7.149306, 8.060593, 8.345591], [3.573154, 5.648192, 7.615931], [5.374345, 7.277793, 6.75196], [5.338509, 4.839676, 5.904961], [3.574137, 6.440749, 5.329724], [7.13786, 0.937783, 14.145117], [1.770057, 2.50076, 15.261902], [7.13594, 4.091822, 15.80324], [7.137311, 1.664362, 16.699137], [1.765926, 3.306544, 17.534984], [3.585087, 0.024775, 0.012602], [5.375153, 1.606232, 0.788557], [7.158311, 3.263579, 1.617019], [7.158609, 0.811746, 2.528429], [5.366219, 2.409808, 3.063182], [5.348276, 7.982125, 4.190078], [1.780123, 2.478102, 13.001867], [7.145191, 4.067395, 12.462496], [7.144701, 1.628488, 11.59165], [1.779632, 3.271558, 10.739103], [5.361747, 0.85553, 9.993433], [7.148643, 2.455069, 9.181868], [1.787189, 4.058702, 8.367791], [5.362793, 1.638201, 7.609206], [7.15203, 3.281826, 6.780904], [7.152068, 0.835765, 5.845608], [5.356504, 2.431658, 5.341045], [1.776572, 4.936562, 14.14043], [3.558186, 6.506647, 15.270123], [1.770014, 8.09509, 15.825017], [1.767135, 5.656209, 16.690461], [3.554378, 7.309674, 17.541666], [5.371159, 4.019647, -0.009592], [7.159224, 5.609885, 0.761465], [1.784593, 7.253171, 1.633705], [1.817274, 4.814135, 2.470576], [7.158148, 6.363049, 3.05885], [7.155402, 3.934175, 4.200864], [3.567062, 6.478639, 13.005855], [1.779679, 8.066438, 12.466241], [1.78139, 5.632631, 11.580535], [3.57, 7.273622, 10.734958], [7.146314, 4.855136, 9.990827], [1.781012, 6.460193, 9.174484], [3.572044, 8.057762, 8.351407], [7.150066, 5.644531, 7.619942], [1.773719, 7.276877, 6.755116], [1.81222, 4.839871, 5.906942], [7.15211, 6.383953, 5.321271]]}}, {"cell": "Σ5(210) tilt boundary with one Re", "site": "in place of one Cu, 0.1 Å from site 2, 11 neighbours at 2.50–2.65 Å and the next at 3.23", "energy_from_the_grain_eV": -0.267, "dft_version": "0.2.0", "k_mesh": [5, 4, 2], "energy_eV": -587789.0869962298, "stress_GPa": [[1.2423, -0.0085, -0.0741], [-0.0085, 1.812, 0.2653], [-0.0741, 0.2653, 0.1236]], "total_site_moment_bohr_magnetons": 0.0, "start_made_by": "relaxation in the learned potential PET-OMat", "start_angstrom": {"symbols": ["Cu", "Cu", "Cu", "Cu", "Cu", "Cu", "Cu", "Cu", "Cu", "Cu", "Cu", "Cu", "Cu", "Cu", "Cu", "Cu", "Cu", "Cu", "Cu", "Cu", "Cu", "Cu", "Cu", "Cu", "Cu", "Cu", "Cu", "Cu", "Cu", "Cu", "Cu", "Cu", "Cu", "Cu", "Cu", "Cu", "Cu", "Cu", "Cu", "Cu", "Cu", "Cu", "Cu", "Cu", "Cu", "Cu", "Cu", "Cu", "Cu", "Cu", "Cu", "Cu", "Re", "Cu", "Cu", "Cu", "Cu", "Cu", "Cu", "Cu", "Cu", "Cu", "Cu", "Cu", "Cu", "Cu", "Cu", "Cu", "Cu", "Cu", "Cu", "Cu", "Cu", "Cu", "Cu", "Cu", "Cu", "Cu", "Cu", "Cu", "Cu", "Cu", "Cu", "Cu", "Cu", "Cu", "Cu", "Cu"], "cell": [[7.1536, 0.0, 0.0], [0.0, 7.997968, 0.0], [1.758593, 0.866447, 18.300013]], "positions": [[3.556734, 0.951287, 14.140389], [5.345465, 2.538213, 15.266131], [3.556038, 4.12791, 15.812694], [3.555967, 1.695095, 16.697669], [5.343698, 3.342824, 17.532611], [7.161616, 0.064368, 0.052271], [1.804029, 1.642497, 0.788954], [3.583556, 3.306105, 1.599143], [3.584544, 0.824785, 2.508172], [1.860231, 2.457278, 3.068415], [1.815443, 7.952242, 4.19128], [5.35627, 2.463643, 13.001434], [3.566885, 4.050597, 12.478802], [3.568365, 1.611733, 11.577639], [5.358743, 3.249201, 10.733805], [1.77997, 0.827805, 9.98868], [3.571007, 2.427092, 9.170488], [5.361257, 4.025764, 8.351948], [1.779001, 1.608199, 7.602942], [3.57352, 3.247099, 6.759619], [3.574239, 0.801695, 5.894416], [1.797858, 2.391456, 5.329364], [5.352105, 4.948787, 14.142691], [7.138261, 6.542426, 15.263971], [5.346378, 8.127512, 15.804822], [5.345117, 5.691553, 16.687186], [7.133556, 7.340068, 17.535949], [1.793682, 4.05949, 0.003164], [3.584473, 5.643888, 0.768121], [5.36166, 7.265891, 1.628597], [5.363682, 4.841624, 2.511392], [3.582702, 6.407772, 3.066815], [3.578798, 4.004046, 4.207433], [7.144701, 6.463081, 12.999365], [5.355834, 8.049999, 12.482117], [5.35684, 5.610949, 11.578048], [7.146298, 7.249247, 10.728856], [3.570467, 4.825183, 9.989717], [5.359954, 6.426875, 9.169181], [7.148511, 8.031815, 8.336799], [3.572353, 5.605035, 7.610172], [5.367451, 7.245303, 6.763264], [5.368984, 4.804541, 5.876759], [3.574137, 6.398955, 5.343968], [7.146393, 0.951599, 14.140096], [1.768748, 2.540849, 15.271333], [7.136591, 4.127708, 15.81382], [7.133859, 1.694967, 16.697422], [1.767516, 3.342166, 17.546579], [3.585155, 0.05625, 0.000436], [5.364856, 1.642867, 0.788408], [7.161106, 3.293405, 1.648344], [7.158689, 0.867432, 2.57252], [5.306825, 2.459591, 3.068603], [5.343369, 7.950776, 4.191526], [1.779131, 2.4657, 13.00352], [7.144502, 4.051192, 12.477056], [7.145522, 1.611849, 11.577964], [1.780748, 3.248933, 10.733507], [5.36042, 0.827709, 9.989177], [7.147826, 2.427355, 9.169868], [1.7827, 4.02572, 8.351596], [5.365786, 1.608563, 7.60323], [7.150032, 3.235855, 6.758418], [7.152285, 0.808378, 5.796414], [5.350582, 2.390489, 5.329288], [1.773956, 4.953298, 14.140147], [3.552826, 6.542485, 15.265283], [1.769261, 8.132368, 15.839893], [1.768042, 5.691762, 16.693783], [3.554835, 7.340677, 17.536551], [5.376581, 4.059361, 0.003511], [7.161929, 5.628334, 0.774773], [1.806092, 7.267799, 1.629535], [1.801997, 4.840765, 2.511241], [7.160859, 6.389921, 3.062868], [7.15629, 3.928936, 4.195155], [3.567501, 6.462684, 13.001402], [1.778764, 8.050518, 12.478567], [1.780177, 5.611053, 11.575608], [3.569963, 7.248445, 10.733617], [7.146698, 4.827237, 9.986432], [1.782182, 6.427104, 9.168833], [3.572062, 8.028499, 8.356843], [7.149093, 5.606678, 7.603996], [1.779198, 7.244855, 6.76341], [1.780219, 4.804857, 5.876326], [7.150657, 6.385754, 5.329583]]}, "relaxed_by_dft_angstrom": {"symbols": ["Cu", "Cu", "Cu", "Cu", "Cu", "Cu", "Cu", "Cu", "Cu", "Cu", "Cu", "Cu", "Cu", "Cu", "Cu", "Cu", "Cu", "Cu", "Cu", "Cu", "Cu", "Cu", "Cu", "Cu", "Cu", "Cu", "Cu", "Cu", "Cu", "Cu", "Cu", "Cu", "Cu", "Cu", "Cu", "Cu", "Cu", "Cu", "Cu", "Cu", "Cu", "Cu", "Cu", "Cu", "Cu", "Cu", "Cu", "Cu", "Cu", "Cu", "Cu", "Cu", "Re", "Cu", "Cu", "Cu", "Cu", "Cu", "Cu", "Cu", "Cu", "Cu", "Cu", "Cu", "Cu", "Cu", "Cu", "Cu", "Cu", "Cu", "Cu", "Cu", "Cu", "Cu", "Cu", "Cu", "Cu", "Cu", "Cu", "Cu", "Cu", "Cu", "Cu", "Cu", "Cu", "Cu", "Cu", "Cu"], "cell": [[7.1536, 0.0, 0.0], [0.0, 7.997968, 0.0], [1.758593, 0.866447, 18.300013]], "positions": [[3.559085, 0.946693, 14.144932], [5.345895, 2.530464, 15.269915], [3.554959, 4.125284, 15.820079], [3.554927, 1.693902, 16.700568], [5.344782, 3.341986, 17.530191], [7.161227, 0.067128, 0.046742], [1.798, 1.645386, 0.788175], [3.583927, 3.299877, 1.598055], [3.581982, 0.827902, 2.48516], [1.864405, 2.467443, 3.072099], [1.820078, 7.947188, 4.195924], [5.356073, 2.468124, 13.008223], [3.565875, 4.051743, 12.463884], [3.569438, 1.612153, 11.583957], [5.359397, 3.248479, 10.735624], [1.780059, 0.830232, 9.994702], [3.571273, 2.426649, 9.17387], [5.360979, 4.024661, 8.350617], [1.779238, 1.609344, 7.602932], [3.572741, 3.243159, 6.759674], [3.575096, 0.800645, 5.899825], [1.794317, 2.387202, 5.327295], [5.34965, 4.947182, 14.139161], [7.1381, 6.540332, 15.262384], [5.346763, 8.123717, 15.823925], [5.34639, 5.689654, 16.687433], [7.13476, 7.336744, 17.538751], [1.791495, 4.056029, 0.003977], [3.584649, 5.639273, 0.766532], [5.367451, 7.263753, 1.627309], [5.35772, 4.846203, 2.497824], [3.582608, 6.421858, 3.065176], [3.579432, 4.009322, 4.214027], [7.146864, 6.465033, 12.999879], [5.354965, 8.050588, 12.478651], [5.35666, 5.614162, 11.577257], [7.145862, 7.248839, 10.727855], [3.570667, 4.825035, 9.987628], [5.361619, 6.428493, 9.166161], [7.149955, 8.032817, 8.336922], [3.572257, 5.610116, 7.612453], [5.368034, 7.248375, 6.760919], [5.366866, 4.802781, 5.893422], [3.575483, 6.396782, 5.343299], [7.143093, 0.945707, 14.139803], [1.77001, 2.537265, 15.268472], [7.138495, 4.12617, 15.81632], [7.135868, 1.692936, 16.696717], [1.766516, 3.344295, 17.541649], [3.585842, 0.057476, 0.004514], [5.370114, 1.645239, 0.786752], [7.159343, 3.299815, 1.655222], [7.160451, 0.870997, 2.57631], [5.300736, 2.465557, 3.073552], [5.339934, 7.948819, 4.194056], [1.77892, 2.467407, 13.004421], [7.144905, 4.054362, 12.464794], [7.144189, 1.613314, 11.582469], [1.779707, 3.246922, 10.731756], [5.360269, 0.828094, 9.995771], [7.147466, 2.425076, 9.169959], [1.782281, 4.024513, 8.35045], [5.365568, 1.608942, 7.605743], [7.150973, 3.232392, 6.755929], [7.152192, 0.804066, 5.802405], [5.354453, 2.388309, 5.329929], [1.775654, 4.952026, 14.133986], [3.554984, 6.538497, 15.266376], [1.769462, 8.130103, 15.841849], [1.767894, 5.694316, 16.690612], [3.554443, 7.338329, 17.538612], [5.37875, 4.055714, 0.003387], [7.162022, 5.629666, 0.773104], [1.800347, 7.263586, 1.625434], [1.807807, 4.846085, 2.501204], [7.160727, 6.385674, 3.065655], [7.153754, 3.938702, 4.19816], [3.564628, 6.464017, 13.003607], [1.779296, 8.052065, 12.470114], [1.78005, 5.613796, 11.568507], [3.570046, 7.247239, 10.731115], [7.146171, 4.826628, 9.982501], [1.780376, 6.429768, 9.16325], [3.570793, 8.031886, 8.356877], [7.149535, 5.608575, 7.601369], [1.779259, 7.246707, 6.758266], [1.782424, 4.802542, 5.890204], [7.150448, 6.377347, 5.327165]]}}, {"cell": "Σ5(210) tilt boundary with one Re", "site": "in place of one Cu, 0.0 Å from site 5, with like sites only 2.50 Å apart, 12 neighbours at 2.47–2.62 Å and the next at 3.52", "energy_from_the_grain_eV": -0.256, "dft_version": "0.2.0", "k_mesh": [5, 4, 2], "energy_eV": -587789.0680403904, "stress_GPa": [[1.0827, -0.0098, -0.055], [-0.0098, 1.6304, 0.2019], [-0.055, 0.2019, -0.3246]], "total_site_moment_bohr_magnetons": 0.0, "start_made_by": "relaxation in the learned potential PET-OMat", "start_angstrom": {"symbols": ["Cu", "Cu", "Cu", "Cu", "Cu", "Cu", "Cu", "Cu", "Cu", "Cu", "Cu", "Cu", "Cu", "Cu", "Cu", "Cu", "Cu", "Cu", "Cu", "Cu", "Cu", "Cu", "Cu", "Cu", "Cu", "Cu", "Cu", "Cu", "Cu", "Cu", "Cu", "Cu", "Cu", "Cu", "Cu", "Cu", "Cu", "Cu", "Cu", "Cu", "Cu", "Cu", "Cu", "Cu", "Cu", "Cu", "Cu", "Cu", "Re", "Cu", "Cu", "Cu", "Cu", "Cu", "Cu", "Cu", "Cu", "Cu", "Cu", "Cu", "Cu", "Cu", "Cu", "Cu", "Cu", "Cu", "Cu", "Cu", "Cu", "Cu", "Cu", "Cu", "Cu", "Cu", "Cu", "Cu", "Cu", "Cu", "Cu", "Cu", "Cu", "Cu", "Cu", "Cu", "Cu", "Cu", "Cu", "Cu"], "cell": [[7.1536, 0.0, 0.0], [0.0, 7.997968, 0.0], [1.758593, 0.866447, 18.300013]], "positions": [[3.571178, 0.940308, 14.123196], [5.346114, 2.513677, 15.26333], [3.55617, 4.102669, 15.807207], [3.563509, 1.650267, 16.68984], [5.346078, 3.305381, 17.547515], [7.162398, -0.006358, 0.030451], [1.818249, 1.587967, 0.807652], [3.58453, 3.247448, 1.656565], [3.583166, 0.789817, 2.523739], [1.807225, 2.383038, 3.080876], [1.790126, 7.960303, 4.200226], [5.355414, 2.490276, 12.996529], [3.564976, 4.073574, 12.461117], [3.575857, 1.637056, 11.564665], [5.357831, 3.279255, 10.726778], [1.781285, 0.858939, 9.985671], [3.571441, 2.461281, 9.163676], [5.359331, 4.063766, 8.347338], [1.783518, 1.643099, 7.604739], [3.573659, 3.283592, 6.76092], [3.573746, 0.850102, 5.860166], [1.781323, 2.437771, 5.342534], [5.35057, 4.945422, 14.133387], [7.129772, 6.517917, 15.263432], [5.345721, 8.097037, 15.805789], [5.345239, 5.663672, 16.696594], [7.127588, 7.299588, 17.546568], [1.81753, 4.028282, 0.037367], [3.585011, 5.603786, 0.801987], [5.373681, 7.230184, 1.644379], [5.367257, 4.801837, 2.549666], [3.583104, 6.388124, 3.073744], [3.578507, 3.960857, 4.214389], [7.141898, 6.481414, 12.996957], [5.354695, 8.071066, 12.459304], [5.356715, 5.638047, 11.568004], [7.147562, 7.276773, 10.728155], [3.571472, 4.859915, 9.979838], [5.359632, 6.46149, 9.162878], [7.149032, 8.062361, 8.346034], [3.573116, 5.644495, 7.602404], [5.361894, 7.285004, 6.758519], [5.36307, 4.849482, 5.864429], [3.573998, 6.438113, 5.3379], [7.131608, 0.939213, 14.123476], [1.769387, 2.49025, 15.212557], [7.137165, 4.103485, 15.805706], [7.128109, 1.64808, 16.688137], [1.767671, 3.297683, 17.54365], [3.585772, 0.005904, 0.016875], [5.352683, 1.586851, 0.807845], [7.161312, 3.245094, 1.675529], [7.160391, 0.80123, 2.535223], [5.360443, 2.382748, 3.080323], [5.368337, 7.959018, 4.199309], [1.779189, 2.475857, 12.953106], [7.145551, 4.073443, 12.462308], [7.136922, 1.63669, 11.565983], [1.780829, 3.285093, 10.708278], [5.358008, 0.856915, 9.977986], [7.146389, 2.46052, 9.166064], [1.784, 4.066419, 8.33997], [5.360622, 1.643625, 7.60362], [7.149158, 3.284317, 6.766022], [7.151991, 0.847297, 5.860223], [5.36645, 2.436957, 5.341828], [1.774713, 4.95152, 14.125382], [3.562345, 6.515647, 15.26307], [1.771219, 8.093888, 15.799282], [1.768633, 5.689944, 16.696258], [3.561641, 7.299674, 17.545979], [5.35418, 4.029194, 0.037942], [7.162906, 5.585818, 0.796462], [1.794883, 7.230504, 1.643548], [1.799012, 4.801608, 2.548067], [7.160905, 6.386294, 3.067089], [7.156082, 3.963038, 4.208109], [3.568821, 6.481197, 12.996628], [1.778475, 8.071291, 12.474724], [1.779095, 5.637571, 11.572001], [3.567593, 7.276223, 10.727913], [7.144701, 4.859707, 9.978933], [1.781755, 6.459391, 9.165738], [3.570472, 8.062102, 8.346241], [7.147598, 5.644483, 7.600156], [1.784192, 7.283441, 6.760343], [1.786072, 4.850009, 5.863315], [7.150729, 6.436338, 5.334067]]}, "relaxed_by_dft_angstrom": {"symbols": ["Cu", "Cu", "Cu", "Cu", "Cu", "Cu", "Cu", "Cu", "Cu", "Cu", "Cu", "Cu", "Cu", "Cu", "Cu", "Cu", "Cu", "Cu", "Cu", "Cu", "Cu", "Cu", "Cu", "Cu", "Cu", "Cu", "Cu", "Cu", "Cu", "Cu", "Cu", "Cu", "Cu", "Cu", "Cu", "Cu", "Cu", "Cu", "Cu", "Cu", "Cu", "Cu", "Cu", "Cu", "Cu", "Cu", "Cu", "Cu", "Re", "Cu", "Cu", "Cu", "Cu", "Cu", "Cu", "Cu", "Cu", "Cu", "Cu", "Cu", "Cu", "Cu", "Cu", "Cu", "Cu", "Cu", "Cu", "Cu", "Cu", "Cu", "Cu", "Cu", "Cu", "Cu", "Cu", "Cu", "Cu", "Cu", "Cu", "Cu", "Cu", "Cu", "Cu", "Cu", "Cu", "Cu", "Cu", "Cu"], "cell": [[7.1536, 0.0, 0.0], [0.0, 7.997968, 0.0], [1.758593, 0.866447, 18.300013]], "positions": [[3.569102, 0.939706, 14.126141], [5.346591, 2.511547, 15.266008], [3.553621, 4.096294, 15.808798], [3.56558, 1.643194, 16.688288], [5.345381, 3.302217, 17.550019], [7.163181, -0.013621, 0.036048], [1.818829, 1.589911, 0.81287], [3.584336, 3.249687, 1.654913], [3.582467, 0.795916, 2.529751], [1.806057, 2.394406, 3.077045], [1.786945, 7.965205, 4.205941], [5.357406, 2.488662, 12.999882], [3.567173, 4.076127, 12.449801], [3.575448, 1.639885, 11.568208], [5.35745, 3.279872, 10.727307], [1.781937, 0.858601, 9.984931], [3.571813, 2.459695, 9.163556], [5.35899, 4.06039, 8.342961], [1.782868, 1.642271, 7.603789], [3.572744, 3.281133, 6.757612], [3.574386, 0.849161, 5.874891], [1.782557, 2.433783, 5.335569], [5.352027, 4.945829, 14.124175], [7.134525, 6.504228, 15.263126], [5.346432, 8.08486, 15.811673], [5.346268, 5.652083, 16.693812], [7.122042, 7.298379, 17.546152], [1.81907, 4.03138, 0.03845], [3.585279, 5.610828, 0.802176], [5.372025, 7.238023, 1.647197], [5.369499, 4.808332, 2.535786], [3.583736, 6.390067, 3.075032], [3.577702, 3.968109, 4.209953], [7.141532, 6.487864, 12.997958], [5.354031, 8.075131, 12.448786], [5.35589, 5.645015, 11.568584], [7.150085, 7.275774, 10.724959], [3.572217, 4.860332, 9.977505], [5.359858, 6.461666, 9.16022], [7.148852, 8.060444, 8.342721], [3.573313, 5.644894, 7.600647], [5.363985, 7.283014, 6.755619], [5.361779, 4.84781, 5.873639], [3.573282, 6.440182, 5.33736], [7.133794, 0.935814, 14.127588], [1.77015, 2.481753, 15.207235], [7.139538, 4.096355, 15.805878], [7.126011, 1.643105, 16.688729], [1.767434, 3.291899, 17.542841], [3.585793, 0.013284, 0.017528], [5.352412, 1.589681, 0.813169], [7.160578, 3.247446, 1.67893], [7.161022, 0.806812, 2.536956], [5.361134, 2.392142, 3.077627], [5.369703, 7.96474, 4.202905], [1.777328, 2.478725, 12.952571], [7.143532, 4.076452, 12.445101], [7.137752, 1.635676, 11.570356], [1.781158, 3.284313, 10.706354], [5.357605, 0.857726, 9.980935], [7.146169, 2.458267, 9.170057], [1.784057, 4.063157, 8.338309], [5.360964, 1.642337, 7.603231], [7.150232, 3.277995, 6.766794], [7.15093, 0.848304, 5.865557], [5.365946, 2.436216, 5.336067], [1.773267, 4.95251, 14.111886], [3.557904, 6.503776, 15.265687], [1.770654, 8.088901, 15.820379], [1.767752, 5.691244, 16.701985], [3.567568, 7.297867, 17.548937], [5.351562, 4.031602, 0.039512], [7.160938, 5.584967, 0.797443], [1.796872, 7.238947, 1.648722], [1.796497, 4.809954, 2.531918], [7.160394, 6.391354, 3.067768], [7.156639, 3.968822, 4.213769], [3.569917, 6.488248, 13.000793], [1.779659, 8.072588, 12.465761], [1.780337, 5.637547, 11.576533], [3.565274, 7.275376, 10.72646], [7.144078, 4.860062, 9.976267], [1.781657, 6.456103, 9.164641], [3.571009, 8.059324, 8.344228], [7.147526, 5.641326, 7.59778], [1.782433, 7.280989, 6.760748], [1.786774, 4.847153, 5.873683], [7.151952, 6.434523, 5.332238]]}}, {"cell": "clean Σ9(221) tilt boundary", "dft_version": "0.2.0", "k_mesh": [4, 4, 2], "energy_eV": -636592.3994712739, "stress_GPa": [[0.9708, -0.0, -0.0], [-0.0, -0.3315, -0.0619], [-0.0, -0.0619, -0.0917]], "total_site_moment_bohr_magnetons": 0.0, "start_made_by": "relaxation in the learned potential PET-OMat", "start_angstrom": {"symbols": ["Cu", "Cu", "Cu", "Cu", "Cu", "Cu", "Cu", "Cu", "Cu", "Cu", "Cu", "Cu", "Cu", "Cu", "Cu", "Cu", "Cu", "Cu", "Cu", "Cu", "Cu", "Cu", "Cu", "Cu", "Cu", "Cu", "Cu", "Cu", "Cu", "Cu", "Cu", "Cu", "Cu", "Cu", "Cu", "Cu", "Cu", "Cu", "Cu", "Cu", "Cu", "Cu", "Cu", "Cu", "Cu", "Cu", "Cu", "Cu", "Cu", "Cu", "Cu", "Cu", "Cu", "Cu", "Cu", "Cu", "Cu", "Cu", "Cu", "Cu", "Cu", "Cu", "Cu", "Cu", "Cu", "Cu", "Cu", "Cu", "Cu", "Cu", "Cu", "Cu", "Cu", "Cu", "Cu", "Cu", "Cu", "Cu", "Cu", "Cu", "Cu", "Cu", "Cu", "Cu", "Cu", "Cu", "Cu", "Cu", "Cu", "Cu", "Cu", "Cu", "Cu", "Cu", "Cu", "Cu"], "cell": [[7.587539, -0.0, -0.0], [-0.0, 7.587539, -0.0], [-0.0, 2.402721, 19.598203]], "positions": [[5.68812, 9.375625, 15.15162], [6.95271, 3.921961, 15.783178], [5.68812, 6.052104, 16.300645], [6.95271, 8.132839, 16.919518], [5.68812, 2.650113, 17.546011], [6.95271, 4.77967, 18.116128], [5.68812, 6.873918, 18.711357], [6.95271, 8.972831, 19.317715], [0.629761, 1.107482, 0.306869], [1.894351, 3.206395, 0.913228], [0.629761, 5.300643, 1.508456], [1.894351, 7.430201, 2.078573], [0.629761, 1.947474, 2.705067], [1.894351, 4.02821, 3.323939], [0.629761, 6.158352, 3.841406], [1.894351, 0.704688, 4.472964], [6.95271, 7.332763, 14.467547], [6.95271, 3.095107, 13.490438], [5.68812, 5.159107, 13.942937], [0.629761, 6.926762, 12.363475], [6.95271, 8.973816, 11.868933], [0.629761, 3.618457, 11.425226], [6.95271, 5.651525, 10.679329], [0.629761, 7.741264, 10.023437], [6.95271, 2.33905, 9.601147], [0.629761, 4.428788, 8.945255], [6.95271, 6.461857, 8.199358], [0.629761, 1.106497, 7.755652], [6.95271, 3.153552, 7.26111], [1.894351, 4.921206, 5.681647], [0.629761, 6.985206, 6.134146], [0.629761, 2.74755, 5.157038], [0.629761, 9.375625, 15.15162], [1.894351, 3.921961, 15.783178], [0.629761, 6.052104, 16.300645], [1.894351, 8.132839, 16.919518], [0.629761, 2.650113, 17.546011], [1.894351, 4.77967, 18.116128], [0.629761, 6.873918, 18.711357], [1.894351, 8.972831, 19.317715], [3.15894, 1.107482, 0.306869], [4.42353, 3.206395, 0.913228], [3.15894, 5.300643, 1.508456], [4.42353, 7.430201, 2.078573], [3.15894, 1.947474, 2.705067], [4.42353, 4.02821, 3.323939], [3.15894, 6.158352, 3.841406], [4.42353, 0.704688, 4.472964], [1.894351, 7.332763, 14.467547], [1.894351, 3.095107, 13.490438], [0.629761, 5.159107, 13.942937], [3.15894, 6.926762, 12.363475], [1.894351, 8.973816, 11.868933], [3.15894, 3.618457, 11.425226], [1.894351, 5.651525, 10.679329], [3.15894, 7.741264, 10.023437], [1.894351, 2.33905, 9.601147], [3.15894, 4.428788, 8.945255], [1.894351, 6.461857, 8.199358], [3.15894, 1.106497, 7.755652], [1.894351, 3.153552, 7.26111], [4.42353, 4.921206, 5.681647], [3.15894, 6.985206, 6.134146], [3.15894, 2.74755, 5.157038], [3.15894, 9.375625, 15.15162], [4.42353, 3.921961, 15.783178], [3.15894, 6.052104, 16.300645], [4.42353, 8.132839, 16.919518], [3.15894, 2.650113, 17.546011], [4.42353, 4.77967, 18.116128], [3.15894, 6.873918, 18.711357], [4.42353, 8.972831, 19.317715], [5.68812, 1.107482, 0.306869], [6.95271, 3.206395, 0.913228], [5.68812, 5.300643, 1.508456], [6.95271, 7.430201, 2.078573], [5.68812, 1.947474, 2.705067], [6.95271, 4.02821, 3.323939], [5.68812, 6.158352, 3.841406], [6.95271, 0.704688, 4.472964], [4.42353, 7.332763, 14.467547], [4.42353, 3.095107, 13.490438], [3.15894, 5.159107, 13.942937], [5.68812, 6.926762, 12.363475], [4.42353, 8.973816, 11.868933], [5.68812, 3.618457, 11.425226], [4.42353, 5.651525, 10.679329], [5.68812, 7.741264, 10.023437], [4.42353, 2.33905, 9.601147], [5.68812, 4.428788, 8.945255], [4.42353, 6.461857, 8.199358], [5.68812, 1.106497, 7.755652], [4.42353, 3.153552, 7.26111], [6.95271, 4.921206, 5.681647], [5.68812, 6.985206, 6.134146], [5.68812, 2.74755, 5.157038]]}, "relaxed_by_dft_angstrom": {"symbols": ["Cu", "Cu", "Cu", "Cu", "Cu", "Cu", "Cu", "Cu", "Cu", "Cu", "Cu", "Cu", "Cu", "Cu", "Cu", "Cu", "Cu", "Cu", "Cu", "Cu", "Cu", "Cu", "Cu", "Cu", "Cu", "Cu", "Cu", "Cu", "Cu", "Cu", "Cu", "Cu", "Cu", "Cu", "Cu", "Cu", "Cu", "Cu", "Cu", "Cu", "Cu", "Cu", "Cu", "Cu", "Cu", "Cu", "Cu", "Cu", "Cu", "Cu", "Cu", "Cu", "Cu", "Cu", "Cu", "Cu", "Cu", "Cu", "Cu", "Cu", "Cu", "Cu", "Cu", "Cu", "Cu", "Cu", "Cu", "Cu", "Cu", "Cu", "Cu", "Cu", "Cu", "Cu", "Cu", "Cu", "Cu", "Cu", "Cu", "Cu", "Cu", "Cu", "Cu", "Cu", "Cu", "Cu", "Cu", "Cu", "Cu", "Cu", "Cu", "Cu", "Cu", "Cu", "Cu", "Cu"], "cell": [[7.587539, 0.0, 0.0], [0.0, 7.587539, 0.0], [0.0, 2.402721, 19.598203]], "positions": [[5.68812, 9.375625, 15.15162], [6.95271, 3.921961, 15.783178], [5.68812, 6.052104, 16.300645], [6.95271, 8.132839, 16.919518], [5.68812, 2.650113, 17.546011], [6.95271, 4.77967, 18.116128], [5.68812, 6.873918, 18.711357], [6.95271, 8.972831, 19.317715], [0.629761, 1.107482, 0.306869], [1.894351, 3.206395, 0.913228], [0.629761, 5.300643, 1.508456], [1.894351, 7.430201, 2.078573], [0.629761, 1.947474, 2.705067], [1.894351, 4.02821, 3.323939], [0.629761, 6.158352, 3.841406], [1.894351, 0.704688, 4.472964], [6.95271, 7.332763, 14.467547], [6.95271, 3.095107, 13.490438], [5.68812, 5.159107, 13.942937], [0.629761, 6.926762, 12.363475], [6.95271, 8.973816, 11.868933], [0.629761, 3.618457, 11.425226], [6.95271, 5.651525, 10.679329], [0.629761, 7.741264, 10.023437], [6.95271, 2.33905, 9.601147], [0.629761, 4.428788, 8.945255], [6.95271, 6.461857, 8.199358], [0.629761, 1.106497, 7.755652], [6.95271, 3.153552, 7.26111], [1.894351, 4.921206, 5.681647], [0.629761, 6.985206, 6.134146], [0.629761, 2.74755, 5.157038], [0.629761, 9.375625, 15.15162], [1.894351, 3.921961, 15.783178], [0.629761, 6.052104, 16.300645], [1.894351, 8.132839, 16.919518], [0.629761, 2.650113, 17.546011], [1.894351, 4.77967, 18.116128], [0.629761, 6.873918, 18.711357], [1.894351, 8.972831, 19.317715], [3.15894, 1.107482, 0.306869], [4.42353, 3.206395, 0.913228], [3.15894, 5.300643, 1.508456], [4.42353, 7.430201, 2.078573], [3.15894, 1.947474, 2.705067], [4.42353, 4.02821, 3.323939], [3.15894, 6.158352, 3.841406], [4.42353, 0.704688, 4.472964], [1.894351, 7.332763, 14.467547], [1.894351, 3.095107, 13.490438], [0.629761, 5.159107, 13.942937], [3.15894, 6.926762, 12.363475], [1.894351, 8.973816, 11.868933], [3.15894, 3.618457, 11.425226], [1.894351, 5.651525, 10.679329], [3.15894, 7.741264, 10.023437], [1.894351, 2.33905, 9.601147], [3.15894, 4.428788, 8.945255], [1.894351, 6.461857, 8.199358], [3.15894, 1.106497, 7.755652], [1.894351, 3.153552, 7.26111], [4.42353, 4.921206, 5.681647], [3.15894, 6.985206, 6.134146], [3.15894, 2.74755, 5.157038], [3.15894, 9.375625, 15.15162], [4.42353, 3.921961, 15.783178], [3.15894, 6.052104, 16.300645], [4.42353, 8.132839, 16.919518], [3.15894, 2.650113, 17.546011], [4.42353, 4.77967, 18.116128], [3.15894, 6.873918, 18.711357], [4.42353, 8.972831, 19.317715], [5.68812, 1.107482, 0.306869], [6.95271, 3.206395, 0.913228], [5.68812, 5.300643, 1.508456], [6.95271, 7.430201, 2.078573], [5.68812, 1.947474, 2.705067], [6.95271, 4.02821, 3.323939], [5.68812, 6.158352, 3.841406], [6.95271, 0.704688, 4.472964], [4.42353, 7.332763, 14.467547], [4.42353, 3.095107, 13.490438], [3.15894, 5.159107, 13.942937], [5.68812, 6.926762, 12.363475], [4.42353, 8.973816, 11.868933], [5.68812, 3.618457, 11.425226], [4.42353, 5.651525, 10.679329], [5.68812, 7.741264, 10.023437], [4.42353, 2.33905, 9.601147], [5.68812, 4.428788, 8.945255], [4.42353, 6.461857, 8.199358], [5.68812, 1.106497, 7.755652], [4.42353, 3.153552, 7.26111], [6.95271, 4.921206, 5.681647], [5.68812, 6.985206, 6.134146], [5.68812, 2.74755, 5.157038]]}}, {"cell": "Σ9(221) tilt boundary with one Re", "site": "in place of one Cu, 0.0 Å from site 11, with like sites only 2.51 Å apart, 12 neighbours at 2.55–2.59 Å and the next at 3.50", "energy_from_the_grain_eV": -0.04, "dft_version": "0.2.0", "k_mesh": [4, 4, 2], "energy_eV": -640840.0315971532, "stress_GPa": [[0.2829, -0.0, -0.0], [-0.0, -0.8569, -0.135], [-0.0, -0.135, -0.595]], "total_site_moment_bohr_magnetons": 0.0, "start_made_by": "relaxation in the learned potential PET-OMat", "start_angstrom": {"symbols": ["Cu", "Cu", "Cu", "Cu", "Cu", "Cu", "Cu", "Cu", "Cu", "Cu", "Cu", "Cu", "Cu", "Cu", "Cu", "Cu", "Cu", "Cu", "Cu", "Cu", "Cu", "Cu", "Cu", "Cu", "Cu", "Cu", "Cu", "Cu", "Cu", "Cu", "Cu", "Cu", "Cu", "Cu", "Re", "Cu", "Cu", "Cu", "Cu", "Cu", "Cu", "Cu", "Cu", "Cu", "Cu", "Cu", "Cu", "Cu", "Cu", "Cu", "Cu", "Cu", "Cu", "Cu", "Cu", "Cu", "Cu", "Cu", "Cu", "Cu", "Cu", "Cu", "Cu", "Cu", "Cu", "Cu", "Cu", "Cu", "Cu", "Cu", "Cu", "Cu", "Cu", "Cu", "Cu", "Cu", "Cu", "Cu", "Cu", "Cu", "Cu", "Cu", "Cu", "Cu", "Cu", "Cu", "Cu", "Cu", "Cu", "Cu", "Cu", "Cu", "Cu", "Cu", "Cu", "Cu"], "cell": [[7.587539, 0.0, 0.0], [0.0, 7.587539, 0.0], [0.0, 2.402721, 19.598203]], "positions": [[5.679599, 9.377966, 15.165707], [6.945473, 3.90601, 15.777933], [5.674043, 6.062448, 16.301737], [6.939758, 8.162025, 16.936864], [5.683368, 2.663261, 17.564391], [6.947266, 4.784942, 18.130361], [5.687334, 6.885513, 18.726512], [6.953443, 8.989693, 19.336382], [0.630705, 1.119252, 0.327935], [1.896391, 3.216514, 0.929772], [0.630705, 5.310437, 1.522378], [1.895951, 7.439031, 2.095455], [0.630705, 1.956434, 2.720127], [1.895366, 4.037349, 3.33618], [0.630705, 6.165904, 3.854626], [1.895636, 0.712303, 4.484613], [6.945642, 7.353441, 14.434439], [6.948939, 3.063735, 13.491329], [5.688016, 5.15334, 13.938036], [0.630705, 6.930192, 12.343816], [6.948531, 8.966118, 11.856309], [0.630705, 3.619256, 11.433764], [6.954755, 5.646871, 10.675596], [0.630705, 7.741782, 10.013304], [6.954244, 2.342324, 9.600786], [0.630705, 4.428316, 8.941549], [6.953018, 6.459172, 8.199309], [0.630705, 1.110193, 7.755403], [6.953553, 3.153318, 7.262056], [1.895154, 4.927899, 5.69328], [0.630705, 6.990072, 6.141137], [0.630705, 2.754475, 5.162577], [0.630705, 9.371126, 15.165], [1.903476, 3.90601, 15.777933], [0.630705, 6.06396, 16.269362], [1.909191, 8.162025, 16.936864], [0.630705, 2.664597, 17.563479], [1.901682, 4.784942, 18.130361], [0.630705, 6.887482, 18.727879], [1.895506, 8.989693, 19.336382], [3.161629, 1.116769, 0.325016], [4.424474, 3.215383, 0.925195], [3.158484, 5.310164, 1.51937], [4.424474, 7.436386, 2.096548], [3.160567, 1.956655, 2.717763], [4.424474, 4.037791, 3.334347], [3.159522, 6.163038, 3.852571], [4.424474, 0.712665, 4.483565], [1.903307, 7.353441, 14.434439], [1.90001, 3.063735, 13.491329], [0.630705, 5.136933, 13.886699], [3.168391, 6.916463, 12.347566], [1.900418, 8.966118, 11.856309], [3.159842, 3.621483, 11.433886], [1.894194, 5.646871, 10.675596], [3.161066, 7.739949, 10.017929], [1.894705, 2.342324, 9.600786], [3.158606, 4.425344, 8.944249], [1.895931, 6.459172, 8.199309], [3.160056, 1.109058, 7.758601], [1.895396, 3.153318, 7.262056], [4.424474, 4.926346, 5.695962], [3.160457, 6.990674, 6.139127], [3.160379, 2.754924, 5.163741], [3.16935, 9.377966, 15.165707], [4.424474, 3.926994, 15.791497], [3.174906, 6.062448, 16.301737], [4.424474, 8.142969, 16.934757], [3.165581, 2.663261, 17.564391], [4.424474, 4.792689, 18.133288], [3.161615, 6.885513, 18.726512], [4.424474, 8.981659, 19.332851], [5.687319, 1.116769, 0.325016], [6.952558, 3.216514, 0.929772], [5.690465, 5.310164, 1.51937], [6.952997, 7.439031, 2.095455], [5.688382, 1.956655, 2.717763], [6.953583, 4.037349, 3.33618], [5.689427, 6.163038, 3.852571], [6.953313, 0.712303, 4.484613], [4.424474, 7.335533, 14.453714], [4.424474, 3.091005, 13.499149], [3.160933, 5.15334, 13.938036], [5.680558, 6.916463, 12.347566], [4.424474, 8.969597, 11.878485], [5.689106, 3.621483, 11.433886], [4.424474, 5.64532, 10.667316], [5.687883, 7.739949, 10.017929], [4.424474, 2.339221, 9.613477], [5.690343, 4.425344, 8.944249], [4.424474, 6.458278, 8.198771], [5.688892, 1.109058, 7.758601], [4.424474, 3.151252, 7.267129], [6.953795, 4.927899, 5.69328], [5.688492, 6.990674, 6.139127], [5.68857, 2.754924, 5.163741]]}, "relaxed_by_dft_angstrom": {"symbols": ["Cu", "Cu", "Cu", "Cu", "Cu", "Cu", "Cu", "Cu", "Cu", "Cu", "Cu", "Cu", "Cu", "Cu", "Cu", "Cu", "Cu", "Cu", "Cu", "Cu", "Cu", "Cu", "Cu", "Cu", "Cu", "Cu", "Cu", "Cu", "Cu", "Cu", "Cu", "Cu", "Cu", "Cu", "Re", "Cu", "Cu", "Cu", "Cu", "Cu", "Cu", "Cu", "Cu", "Cu", "Cu", "Cu", "Cu", "Cu", "Cu", "Cu", "Cu", "Cu", "Cu", "Cu", "Cu", "Cu", "Cu", "Cu", "Cu", "Cu", "Cu", "Cu", "Cu", "Cu", "Cu", "Cu", "Cu", "Cu", "Cu", "Cu", "Cu", "Cu", "Cu", "Cu", "Cu", "Cu", "Cu", "Cu", "Cu", "Cu", "Cu", "Cu", "Cu", "Cu", "Cu", "Cu", "Cu", "Cu", "Cu", "Cu", "Cu", "Cu", "Cu", "Cu", "Cu", "Cu"], "cell": [[7.587539, 0.0, 0.0], [0.0, 7.587539, 0.0], [0.0, 2.402721, 19.598203]], "positions": [[5.68123, 9.377378, 15.163008], [6.944278, 3.901745, 15.776157], [5.673215, 6.062648, 16.308749], [6.939553, 8.167565, 16.933454], [5.682767, 2.665094, 17.563503], [6.946724, 4.780465, 18.134163], [5.688864, 6.887921, 18.724534], [6.955919, 8.991549, 19.334589], [0.630705, 1.121233, 0.327577], [1.896163, 3.216523, 0.926261], [0.630705, 5.307851, 1.522162], [1.895402, 7.4352, 2.092819], [0.630705, 1.950967, 2.720633], [1.892961, 4.038403, 3.32869], [0.630705, 6.169908, 3.857158], [1.898018, 0.706692, 4.482837], [6.946877, 7.356454, 14.433421], [6.949587, 3.075027, 13.489196], [5.687312, 5.157468, 13.954524], [0.630705, 6.929182, 12.338599], [6.949556, 8.970529, 11.858805], [0.630705, 3.620721, 11.424964], [6.952784, 5.645933, 10.668844], [0.630705, 7.745446, 10.018961], [6.95552, 2.344642, 9.599106], [0.630705, 4.429286, 8.935183], [6.95127, 6.464366, 8.209613], [0.630705, 1.104348, 7.765735], [6.954011, 3.14611, 7.257098], [1.894709, 4.923768, 5.683649], [0.630705, 6.986508, 6.146514], [0.630705, 2.756676, 5.151927], [0.630705, 9.378428, 15.164757], [1.904671, 3.901745, 15.776157], [0.630705, 6.062289, 16.270452], [1.909396, 8.167565, 16.933454], [0.630705, 2.662847, 17.560213], [1.902225, 4.780465, 18.134163], [0.630705, 6.889722, 18.725836], [1.893029, 8.991549, 19.334589], [3.163883, 1.111384, 0.324914], [4.424474, 3.210966, 0.924761], [3.160713, 5.310027, 1.513124], [4.424474, 7.435214, 2.103573], [3.157781, 1.953583, 2.713499], [4.424474, 4.03907, 3.32817], [3.158647, 6.161005, 3.853858], [4.424474, 0.712273, 4.481009], [1.902072, 7.356454, 14.433421], [1.899361, 3.075027, 13.489196], [0.630705, 5.140754, 13.884714], [3.170077, 6.912361, 12.352266], [1.899392, 8.970529, 11.858805], [3.160721, 3.621425, 11.427265], [1.896165, 5.645933, 10.668844], [3.159758, 7.745463, 10.030895], [1.893428, 2.344642, 9.599106], [3.160667, 4.42194, 8.940435], [1.897679, 6.464366, 8.209613], [3.160569, 1.104277, 7.772622], [1.894938, 3.14611, 7.257098], [4.424474, 4.922333, 5.690824], [3.163567, 6.98726, 6.144477], [3.16007, 2.761958, 5.149198], [3.167719, 9.377378, 15.163008], [4.424474, 3.92393, 15.796097], [3.175734, 6.062648, 16.308749], [4.424474, 8.146062, 16.933537], [3.166182, 2.665094, 17.563503], [4.424474, 4.79883, 18.136292], [3.160085, 6.887921, 18.724534], [4.424474, 8.983372, 19.331575], [5.685065, 1.111384, 0.324914], [6.952786, 3.216523, 0.926261], [5.688235, 5.310027, 1.513124], [6.953546, 7.4352, 2.092819], [5.691167, 1.953583, 2.713499], [6.955988, 4.038403, 3.32869], [5.690302, 6.161005, 3.853858], [6.950931, 0.706692, 4.482837], [4.424474, 7.326732, 14.467139], [4.424474, 3.099875, 13.499989], [3.161637, 5.157468, 13.954524], [5.678872, 6.912361, 12.352266], [4.424474, 8.970615, 11.886209], [5.688228, 3.621425, 11.427265], [4.424474, 5.64655, 10.664206], [5.68919, 7.745463, 10.030895], [4.424474, 2.338669, 9.619105], [5.688282, 4.42194, 8.940435], [4.424474, 6.466487, 8.218654], [5.68838, 1.104277, 7.772622], [4.424474, 3.139615, 7.261148], [6.95424, 4.923768, 5.683649], [5.685382, 6.98726, 6.144477], [5.688878, 2.761958, 5.149198]]}}, {"cell": "Σ9(221) tilt boundary with one Re", "site": "in place of one Cu, 0.1 Å from site 5, with like sites only 2.53 Å apart, 12 neighbours at 2.53–2.94 Å and the next at 3.43", "energy_from_the_grain_eV": -0.009, "dft_version": "0.2.0", "k_mesh": [4, 4, 2], "energy_eV": -640839.9988250146, "stress_GPa": [[0.4122, -0.0, -0.0], [-0.0, -0.7418, -0.2023], [-0.0, -0.2023, -0.6764]], "total_site_moment_bohr_magnetons": 0.0, "start_made_by": "relaxation in the learned potential PET-OMat", "start_angstrom": {"symbols": ["Cu", "Cu", "Cu", "Cu", "Cu", "Cu", "Cu", "Cu", "Cu", "Cu", "Cu", "Cu", "Cu", "Cu", "Cu", "Cu", "Cu", "Cu", "Cu", "Cu", "Cu", "Cu", "Cu", "Cu", "Cu", "Cu", "Cu", "Cu", "Cu", "Cu", "Cu", "Cu", "Cu", "Cu", "Cu", "Cu", "Cu", "Cu", "Cu", "Cu", "Cu", "Cu", "Cu", "Cu", "Cu", "Cu", "Cu", "Cu", "Cu", "Cu", "Cu", "Cu", "Cu", "Cu", "Cu", "Cu", "Cu", "Cu", "Cu", "Cu", "Cu", "Cu", "Cu", "Cu", "Cu", "Cu", "Cu", "Cu", "Cu", "Cu", "Cu", "Cu", "Cu", "Cu", "Cu", "Cu", "Cu", "Cu", "Cu", "Cu", "Cu", "Cu", "Cu", "Cu", "Cu", "Cu", "Cu", "Cu", "Cu", "Cu", "Cu", "Cu", "Cu", "Cu", "Cu", "Re"], "cell": [[7.587539, 0.0, 0.0], [0.0, 7.587539, 0.0], [0.0, 2.402721, 19.598203]], "positions": [[5.689064, 9.368834, 15.154805], [6.953664, 3.920437, 15.779027], [5.689064, 6.03871, 16.303459], [6.954539, 8.121415, 16.923928], [5.689064, 2.639078, 17.536992], [6.954183, 4.764986, 18.113431], [5.689064, 6.857024, 18.706694], [6.955708, 8.956263, 19.308263], [0.629741, 1.090414, 0.305485], [1.895295, 3.185645, 0.917181], [0.631461, 5.275825, 1.504988], [1.895295, 7.412031, 2.071393], [0.629786, 1.925661, 2.705217], [1.895295, 3.996601, 3.328812], [0.638593, 6.136042, 3.829742], [1.895295, 0.686477, 4.464449], [6.952669, 7.323059, 14.493694], [6.95341, 3.092615, 13.500792], [5.689064, 5.164069, 13.923023], [0.627729, 6.986713, 12.393549], [6.951264, 9.007864, 11.850597], [0.631904, 3.653177, 11.449535], [6.954292, 5.702269, 10.722987], [0.629822, 7.773119, 10.020972], [6.956103, 2.372593, 9.608698], [0.639336, 4.4803, 9.011516], [6.953482, 6.495635, 8.209163], [0.630418, 1.144142, 7.739244], [6.96854, 3.234014, 7.313964], [1.895295, 4.919854, 5.666206], [0.638885, 6.984882, 6.141988], [0.641589, 2.718077, 5.201223], [0.630967, 9.369626, 15.157116], [1.895295, 3.92079, 15.780859], [0.631052, 6.039136, 16.304104], [1.895295, 8.12219, 16.92538], [0.631067, 2.642175, 17.542849], [1.895295, 4.76529, 18.118173], [0.632444, 6.857019, 18.711687], [1.895295, 8.95823, 19.313659], [3.160848, 1.090414, 0.305485], [4.422842, 3.185327, 0.904203], [3.159128, 5.275825, 1.504988], [4.422792, 7.398702, 2.063567], [3.160804, 1.925661, 2.705217], [4.427895, 4.00028, 3.324037], [3.151996, 6.136042, 3.829742], [4.410265, 0.653347, 4.456594], [1.895295, 7.32356, 14.492352], [1.895295, 3.093755, 13.502953], [0.630548, 5.164329, 13.925261], [3.16286, 6.986713, 12.393549], [1.895295, 9.008427, 11.855843], [3.158685, 3.653177, 11.449535], [1.895295, 5.705964, 10.737704], [3.160767, 7.773119, 10.020972], [1.895295, 2.369225, 9.605129], [3.151253, 4.4803, 9.011516], [1.895295, 6.496219, 8.213529], [3.160171, 1.144142, 7.739244], [1.895295, 3.219248, 7.305493], [4.421081, 4.932442, 5.661432], [3.151704, 6.984882, 6.141988], [3.149001, 2.718077, 5.201223], [3.159623, 9.369626, 15.157116], [4.424464, 3.920437, 15.779027], [3.159537, 6.039136, 16.304104], [4.423589, 8.121415, 16.923928], [3.159522, 2.642175, 17.542849], [4.423945, 4.764986, 18.113431], [3.158145, 6.857019, 18.711687], [4.42242, 8.956263, 19.308263], [5.689064, 1.086962, 0.296155], [6.955287, 3.185327, 0.904203], [5.689064, 5.278174, 1.491419], [6.955337, 7.398702, 2.063567], [5.689064, 1.91332, 2.68547], [6.950233, 4.00028, 3.324037], [5.689064, 6.133776, 3.826021], [6.967863, 0.653347, 4.456594], [4.42546, 7.323059, 14.493694], [4.424719, 3.092615, 13.500792], [3.160041, 5.164329, 13.925261], [5.689064, 6.983381, 12.387123], [4.426864, 9.007864, 11.850597], [5.689064, 3.655678, 11.447437], [4.423836, 5.702269, 10.722987], [5.689064, 7.778474, 10.001318], [4.422026, 2.372593, 9.608698], [5.689064, 4.480767, 9.004238], [4.424646, 6.495635, 8.209163], [5.689064, 1.172959, 7.697352], [4.409589, 3.234014, 7.313964], [6.957047, 4.932442, 5.661432], [5.689064, 6.993769, 6.136382], [5.689064, 2.696832, 5.194118]]}, "relaxed_by_dft_angstrom": {"symbols": ["Cu", "Cu", "Cu", "Cu", "Cu", "Cu", "Cu", "Cu", "Cu", "Cu", "Cu", "Cu", "Cu", "Cu", "Cu", "Cu", "Cu", "Cu", "Cu", "Cu", "Cu", "Cu", "Cu", "Cu", "Cu", "Cu", "Cu", "Cu", "Cu", "Cu", "Cu", "Cu", "Cu", "Cu", "Cu", "Cu", "Cu", "Cu", "Cu", "Cu", "Cu", "Cu", "Cu", "Cu", "Cu", "Cu", "Cu", "Cu", "Cu", "Cu", "Cu", "Cu", "Cu", "Cu", "Cu", "Cu", "Cu", "Cu", "Cu", "Cu", "Cu", "Cu", "Cu", "Cu", "Cu", "Cu", "Cu", "Cu", "Cu", "Cu", "Cu", "Cu", "Cu", "Cu", "Cu", "Cu", "Cu", "Cu", "Cu", "Cu", "Cu", "Cu", "Cu", "Cu", "Cu", "Cu", "Cu", "Cu", "Cu", "Cu", "Cu", "Cu", "Cu", "Cu", "Cu", "Re"], "cell": [[7.587539, 0.0, 0.0], [0.0, 7.587539, 0.0], [0.0, 2.402721, 19.598203]], "positions": [[5.689064, 9.372202, 15.152742], [6.952873, 3.919169, 15.781696], [5.689064, 6.038624, 16.307155], [6.95747, 8.126116, 16.922288], [5.689064, 2.63463, 17.533098], [6.952863, 4.764354, 18.116932], [5.689064, 6.859288, 18.699818], [6.956087, 8.957512, 19.309602], [0.63229, 1.087056, 0.308786], [1.895295, 3.187611, 0.920148], [0.634532, 5.276698, 1.502527], [1.895295, 7.409117, 2.07552], [0.629155, 1.921431, 2.702705], [1.895295, 3.991687, 3.332165], [0.638866, 6.13242, 3.830511], [1.895295, 0.683755, 4.462857], [6.950662, 7.320145, 14.503297], [6.956332, 3.099718, 13.500345], [5.689064, 5.166073, 13.935822], [0.626132, 6.988213, 12.397166], [6.949388, 9.011629, 11.851288], [0.629562, 3.654932, 11.437988], [6.955173, 5.703896, 10.718025], [0.629417, 7.78037, 10.031308], [6.955333, 2.374404, 9.608764], [0.640772, 4.482609, 9.005472], [6.953791, 6.503174, 8.221981], [0.629085, 1.140808, 7.753004], [6.96696, 3.228164, 7.316436], [1.895295, 4.922152, 5.662121], [0.636404, 6.989045, 6.144354], [0.642627, 2.720022, 5.188704], [0.633524, 9.373341, 15.155341], [1.895295, 3.921226, 15.778206], [0.631092, 6.03747, 16.310958], [1.895295, 8.124106, 16.925873], [0.631531, 2.644094, 17.541503], [1.895295, 4.765101, 18.122547], [0.630934, 6.857752, 18.711897], [1.895295, 8.958799, 19.310401], [3.1583, 1.087056, 0.308786], [4.422036, 3.183648, 0.90237], [3.156057, 5.276698, 1.502527], [4.425, 7.393696, 2.061871], [3.161435, 1.921431, 2.702705], [4.430008, 4.001939, 3.311666], [3.151723, 6.13242, 3.830511], [4.415429, 0.641603, 4.442709], [1.895295, 7.319635, 14.500806], [1.895295, 3.106551, 13.496485], [0.628664, 5.170922, 13.938432], [3.164457, 6.988213, 12.397166], [1.895295, 9.014134, 11.856467], [3.161027, 3.654932, 11.437988], [1.895295, 5.711805, 10.732918], [3.161173, 7.78037, 10.031308], [1.895295, 2.372993, 9.602928], [3.149817, 4.482609, 9.005472], [1.895295, 6.507708, 8.222246], [3.161505, 1.140808, 7.753004], [1.895295, 3.207746, 7.296136], [4.414256, 4.92574, 5.651698], [3.154186, 6.989045, 6.144354], [3.147962, 2.720022, 5.188704], [3.157065, 9.373341, 15.155341], [4.425255, 3.919169, 15.781696], [3.159497, 6.03747, 16.310958], [4.420658, 8.126116, 16.922288], [3.159059, 2.644094, 17.541503], [4.425265, 4.764354, 18.116932], [3.159655, 6.857752, 18.711897], [4.422042, 8.957512, 19.309602], [5.689064, 1.08399, 0.288117], [6.956092, 3.183648, 0.90237], [5.689064, 5.272247, 1.484682], [6.953129, 7.393696, 2.061871], [5.689064, 1.91092, 2.668796], [6.94812, 4.001939, 3.311666], [5.689064, 6.129186, 3.827383], [6.9627, 0.641603, 4.442709], [4.427466, 7.320145, 14.503297], [4.421797, 3.099718, 13.500345], [3.161925, 5.170922, 13.938432], [5.689064, 6.980995, 12.389213], [4.42874, 9.011629, 11.851288], [5.689064, 3.65403, 11.442472], [4.422955, 5.703896, 10.718025], [5.689064, 7.781736, 10.009392], [4.422795, 2.374404, 9.608764], [5.689064, 4.480402, 9.007232], [4.424338, 6.503174, 8.221981], [5.689064, 1.163239, 7.71056], [4.411168, 3.228164, 7.316436], [6.963872, 4.92574, 5.651698], [5.689064, 6.983776, 6.139025], [5.689064, 2.689439, 5.192259]]}}, {"cell": "Σ9(221) tilt boundary with one Re", "site": "in place of one Cu, 0.0 Å from site 10, with like sites only 2.53 Å apart, 12 neighbours at 2.48–2.58 Å and the next at 3.51", "energy_from_the_grain_eV": 0.018, "dft_version": "0.2.0", "k_mesh": [4, 4, 2], "energy_eV": -640839.970359768, "stress_GPa": [[0.2619, -0.0, -0.0], [-0.0, -1.0008, -0.0282], [-0.0, -0.0282, -0.7557]], "total_site_moment_bohr_magnetons": 0.0, "start_made_by": "relaxation in the learned potential PET-OMat", "start_angstrom": {"symbols": ["Cu", "Cu", "Cu", "Cu", "Cu", "Cu", "Cu", "Cu", "Cu", "Cu", "Cu", "Cu", "Cu", "Cu", "Cu", "Cu", "Cu", "Cu", "Cu", "Cu", "Cu", "Cu", "Cu", "Cu", "Cu", "Cu", "Cu", "Cu", "Cu", "Cu", "Cu", "Cu", "Cu", "Cu", "Cu", "Cu", "Cu", "Cu", "Cu", "Cu", "Cu", "Cu", "Cu", "Cu", "Cu", "Cu", "Cu", "Cu", "Cu", "Cu", "Cu", "Cu", "Cu", "Cu", "Cu", "Cu", "Cu", "Cu", "Cu", "Cu", "Cu", "Cu", "Cu", "Cu", "Cu", "Re", "Cu", "Cu", "Cu", "Cu", "Cu", "Cu", "Cu", "Cu", "Cu", "Cu", "Cu", "Cu", "Cu", "Cu", "Cu", "Cu", "Cu", "Cu", "Cu", "Cu", "Cu", "Cu", "Cu", "Cu", "Cu", "Cu", "Cu", "Cu", "Cu", "Cu"], "cell": [[7.587539, 0.0, 0.0], [0.0, 7.587539, 0.0], [0.0, 2.402721, 19.598203]], "positions": [[5.695799, 9.353441, 15.158791], [6.969512, 3.925823, 15.78534], [5.696067, 6.076202, 16.305306], [6.959, 8.138109, 16.937581], [5.699317, 2.648108, 17.580267], [6.953231, 4.788607, 18.125174], [5.691179, 6.888791, 18.732969], [6.958976, 8.974968, 19.341275], [0.630705, 1.114089, 0.317382], [1.895724, 3.211731, 0.92499], [0.630705, 5.299575, 1.528088], [1.893761, 7.436018, 2.094269], [0.630705, 1.952837, 2.71624], [1.895538, 4.030086, 3.336857], [0.630705, 6.162579, 3.850067], [1.894789, 0.710601, 4.483949], [6.95859, 7.323934, 14.468242], [6.956192, 3.084063, 13.489158], [5.695163, 5.160514, 13.909022], [0.630705, 6.93432, 12.365767], [6.95822, 8.98174, 11.849107], [0.630705, 3.623883, 11.427878], [6.95055, 5.656599, 10.690057], [0.630705, 7.738619, 10.012777], [6.954925, 2.340193, 9.590138], [0.630705, 4.43584, 8.958091], [6.955499, 6.460109, 8.194813], [0.630705, 1.112773, 7.74585], [6.955153, 3.166416, 7.267333], [1.894973, 4.926089, 5.686983], [0.630705, 6.986862, 6.136759], [0.630705, 2.750902, 5.167593], [0.630705, 9.367251, 15.159172], [1.879437, 3.925823, 15.78534], [0.630705, 6.059635, 16.306411], [1.889949, 8.138109, 16.937581], [0.630705, 2.656418, 17.563032], [1.895718, 4.788607, 18.125174], [0.630705, 6.876687, 18.725293], [1.889973, 8.974968, 19.341275], [3.156953, 1.114826, 0.333881], [4.424474, 3.21759, 0.940456], [3.158297, 5.30607, 1.527106], [4.424474, 7.4365, 2.099209], [3.159325, 1.953732, 2.721676], [4.424474, 4.033883, 3.344111], [3.159245, 6.162142, 3.851773], [4.424474, 0.710382, 4.485416], [1.890359, 7.323934, 14.468242], [1.892757, 3.084063, 13.489158], [0.630705, 5.151731, 13.92875], [3.156252, 6.955042, 12.356057], [1.890729, 8.98174, 11.849107], [3.157883, 3.615948, 11.408319], [1.898399, 5.656599, 10.690057], [3.155583, 7.738231, 10.001423], [1.894024, 2.340193, 9.590138], [3.159498, 4.439799, 8.948001], [1.89345, 6.460109, 8.194813], [3.159304, 1.115289, 7.741445], [1.893796, 3.166416, 7.267333], [4.424474, 4.928364, 5.6928], [3.158745, 6.987211, 6.136319], [3.159615, 2.750432, 5.169421], [3.15315, 9.353441, 15.158791], [4.424474, 3.921135, 15.779272], [3.152882, 6.076202, 16.305306], [4.424474, 8.142598, 16.943171], [3.149631, 2.648108, 17.580267], [4.424474, 4.800299, 18.162449], [3.15777, 6.888791, 18.732969], [4.424474, 8.978725, 19.347454], [5.691996, 1.114826, 0.333881], [6.953225, 3.211731, 0.92499], [5.690652, 5.30607, 1.527106], [6.955188, 7.436018, 2.094269], [5.689624, 1.953732, 2.721676], [6.953411, 4.030086, 3.336857], [5.689704, 6.162142, 3.851773], [6.95416, 0.710601, 4.483949], [4.424474, 7.326279, 14.464813], [4.424474, 3.06094, 13.447543], [3.153786, 5.160514, 13.909022], [5.692697, 6.955042, 12.356057], [4.424474, 8.971351, 11.81264], [5.691065, 3.615948, 11.408319], [4.424474, 5.661574, 10.685506], [5.693366, 7.738231, 10.001423], [4.424474, 2.34541, 9.582511], [5.68945, 4.439799, 8.948001], [4.424474, 6.463273, 8.193078], [5.689645, 1.115289, 7.741445], [4.424474, 3.165046, 7.265159], [6.953976, 4.926089, 5.686983], [5.690204, 6.987211, 6.136319], [5.689334, 2.750432, 5.169421]]}, "relaxed_by_dft_angstrom": {"symbols": ["Cu", "Cu", "Cu", "Cu", "Cu", "Cu", "Cu", "Cu", "Cu", "Cu", "Cu", "Cu", "Cu", "Cu", "Cu", "Cu", "Cu", "Cu", "Cu", "Cu", "Cu", "Cu", "Cu", "Cu", "Cu", "Cu", "Cu", "Cu", "Cu", "Cu", "Cu", "Cu", "Cu", "Cu", "Cu", "Cu", "Cu", "Cu", "Cu", "Cu", "Cu", "Cu", "Cu", "Cu", "Cu", "Cu", "Cu", "Cu", "Cu", "Cu", "Cu", "Cu", "Cu", "Cu", "Cu", "Cu", "Cu", "Cu", "Cu", "Cu", "Cu", "Cu", "Cu", "Cu", "Cu", "Re", "Cu", "Cu", "Cu", "Cu", "Cu", "Cu", "Cu", "Cu", "Cu", "Cu", "Cu", "Cu", "Cu", "Cu", "Cu", "Cu", "Cu", "Cu", "Cu", "Cu", "Cu", "Cu", "Cu", "Cu", "Cu", "Cu", "Cu", "Cu", "Cu", "Cu"], "cell": [[7.587539, 0.0, 0.0], [0.0, 7.587539, 0.0], [0.0, 2.402721, 19.598203]], "positions": [[5.696716, 9.353881, 15.162271], [6.97071, 3.923381, 15.786838], [5.696456, 6.079779, 16.314771], [6.95949, 8.144414, 16.937851], [5.698833, 2.64645, 17.584629], [6.953054, 4.789595, 18.129458], [5.689208, 6.890373, 18.731662], [6.961621, 8.973693, 19.340864], [0.630705, 1.107197, 0.314862], [1.892608, 3.210868, 0.921349], [0.630705, 5.299408, 1.528821], [1.896098, 7.435066, 2.092422], [0.630705, 1.948042, 2.712399], [1.895269, 4.028759, 3.330144], [0.630705, 6.16502, 3.848948], [1.894783, 0.705876, 4.481571], [6.957657, 7.315401, 14.480207], [6.953701, 3.089602, 13.486784], [5.700176, 5.1708, 13.916676], [0.630705, 6.93424, 12.372249], [6.961405, 8.986851, 11.844191], [0.630705, 3.617046, 11.418413], [6.952522, 5.656524, 10.687572], [0.630705, 7.739474, 10.016776], [6.952248, 2.341267, 9.585245], [0.630705, 4.433365, 8.9541], [6.955519, 6.461758, 8.203455], [0.630705, 1.112607, 7.754175], [6.952902, 3.164662, 7.261275], [1.891799, 4.922654, 5.674871], [0.630705, 6.984081, 6.141956], [0.630705, 2.752838, 5.156779], [0.630705, 9.368529, 15.156816], [1.878239, 3.923381, 15.786838], [0.630705, 6.057075, 16.310078], [1.889458, 8.144414, 16.937851], [0.630705, 2.66228, 17.557259], [1.895894, 4.789595, 18.129458], [0.630705, 6.878332, 18.719508], [1.887328, 8.973693, 19.340864], [3.156911, 1.115255, 0.331749], [4.424474, 3.216045, 0.945076], [3.158232, 5.304027, 1.521606], [4.424474, 7.433694, 2.101942], [3.160309, 1.95047, 2.718884], [4.424474, 4.037385, 3.340526], [3.157408, 6.160316, 3.852273], [4.424474, 0.70521, 4.483091], [1.891292, 7.315401, 14.480207], [1.895247, 3.089602, 13.486784], [0.630705, 5.151542, 13.942228], [3.154305, 6.960616, 12.356699], [1.887544, 8.986851, 11.844191], [3.157936, 3.616556, 11.400453], [1.896427, 5.656524, 10.687572], [3.15543, 7.742395, 10.0084], [1.8967, 2.341267, 9.585245], [3.161875, 4.438905, 8.949541], [1.89343, 6.461758, 8.203455], [3.158661, 1.10926, 7.74894], [1.896047, 3.164662, 7.261275], [4.424474, 4.920907, 5.685484], [3.161504, 6.979862, 6.138927], [3.160773, 2.752504, 5.156463], [3.152233, 9.353881, 15.162271], [4.424474, 3.922663, 15.776947], [3.152492, 6.079779, 16.314771], [4.424474, 8.143176, 16.942952], [3.150115, 2.64645, 17.584629], [4.424474, 4.802863, 18.170383], [3.159741, 6.890373, 18.731662], [4.424474, 8.984549, 19.348683], [5.692038, 1.115255, 0.331749], [6.956341, 3.210868, 0.921349], [5.690717, 5.304027, 1.521606], [6.952851, 7.435066, 2.092422], [5.688639, 1.95047, 2.718884], [6.95368, 4.028759, 3.330144], [5.691541, 6.160316, 3.852273], [6.954166, 0.705876, 4.481571], [4.424474, 7.329821, 14.471861], [4.424474, 3.069766, 13.444165], [3.148773, 5.1708, 13.916676], [5.694644, 6.960616, 12.356699], [4.424474, 8.975398, 11.816525], [5.691013, 3.616556, 11.400453], [4.424474, 5.665243, 10.685274], [5.693519, 7.742395, 10.0084], [4.424474, 2.343054, 9.583515], [5.687074, 4.438905, 8.949541], [4.424474, 6.468531, 8.206798], [5.690288, 1.10926, 7.74894], [4.424474, 3.156054, 7.26415], [6.95715, 4.922654, 5.674871], [5.687445, 6.979862, 6.138927], [5.688176, 2.752504, 5.156463]]}}, {"cell": "clean Σ5(100) twist boundary", "dft_version": "0.2.0", "k_mesh": [4, 4, 2], "energy_eV": -663116.5369925527, "stress_GPa": [[1.9178, -0.0, -0.0], [-0.0, 1.9178, -0.0], [-0.0, -0.0, 0.3681]], "total_site_moment_bohr_magnetons": 0.0, "start_made_by": "relaxation in the learned potential PET-OMat", "start_angstrom": {"symbols": ["Cu", "Cu", "Cu", "Cu", "Cu", "Cu", "Cu", "Cu", "Cu", "Cu", "Cu", "Cu", "Cu", "Cu", "Cu", "Cu", "Cu", "Cu", "Cu", "Cu", "Cu", "Cu", "Cu", "Cu", "Cu", "Cu", "Cu", "Cu", "Cu", "Cu", "Cu", "Cu", "Cu", "Cu", "Cu", "Cu", "Cu", "Cu", "Cu", "Cu", "Cu", "Cu", "Cu", "Cu", "Cu", "Cu", "Cu", "Cu", "Cu", "Cu", "Cu", "Cu", "Cu", "Cu", "Cu", "Cu", "Cu", "Cu", "Cu", "Cu", "Cu", "Cu", "Cu", "Cu", "Cu", "Cu", "Cu", "Cu", "Cu", "Cu", "Cu", "Cu", "Cu", "Cu", "Cu", "Cu", "Cu", "Cu", "Cu", "Cu", "Cu", "Cu", "Cu", "Cu", "Cu", "Cu", "Cu", "Cu", "Cu", "Cu", "Cu", "Cu", "Cu", "Cu", "Cu", "Cu", "Cu", "Cu", "Cu", "Cu"], "cell": [[7.587539, -2.52918, 0.0], [2.52918, 7.587539, 0.0], [0.0, 0.0, 18.470154]], "positions": [[7.261656, 2.404228, 14.941692], [2.287667, 2.34322, 14.941692], [2.275986, 4.945088, 14.718425], [9.851844, 5.017777, 14.941692], [7.407034, -0.10159, 14.941692], [8.618643, 3.662441, 16.676034], [3.520868, 3.698556, 16.676034], [6.051698, 1.131611, 16.676034], [1.011396, 1.151319, 16.74681], [8.616992, 1.171027, 16.676034], [9.851674, 4.936952, 0.010568], [7.326209, -0.10142, 0.010568], [7.342481, 2.404058, 0.010568], [2.287837, 2.424045, 0.010568], [2.275986, 4.945088, 0.010568], [1.011396, 1.151319, 1.74448], [8.616992, 1.171027, 1.815255], [8.618643, 3.662441, 1.815255], [3.520868, 3.698556, 1.815255], [6.051698, 1.131611, 1.815255], [2.287667, 2.34322, 3.549598], [2.275986, 4.945088, 3.772865], [4.793484, 2.488598, 3.549598], [7.407034, -0.10159, 3.549598], [7.261656, 2.404228, 3.549598], [8.144241, 2.110033, 12.784675], [2.581862, 3.225805, 12.784675], [9.557648, 4.135192, 12.784675], [6.524449, 0.192605, 12.784675], [1.011396, 1.151319, 13.007942], [2.275986, 4.945088, 10.979556], [4.32593, 3.430202, 11.050332], [6.320052, 1.936674, 11.050332], [8.348638, 0.365964, 11.050332], [7.81358, 3.930795, 11.050332], [6.58921, 0.144246, 9.245645], [1.011396, 1.151319, 9.245645], [8.07948, 2.158392, 9.245645], [2.533503, 3.161043, 9.245645], [9.606008, 4.199954, 9.245645], [8.348638, 0.365964, 7.440958], [2.755221, 1.401616, 7.440958], [2.275986, 4.945088, 7.511734], [4.32593, 3.430202, 7.440958], [6.320052, 1.936674, 7.440958], [2.581862, 3.225805, 5.706615], [9.557648, 4.135192, 5.706615], [6.524449, 0.192605, 5.706615], [1.011396, 1.151319, 5.483348], [8.144241, 2.110033, 5.706615], [2.203297, -0.124952, 14.941692], [7.346026, 4.872399, 14.941692], [4.805165, -0.113271, 14.718425], [4.793484, 2.488598, 14.941692], [4.877854, 4.956769, 14.941692], [3.560284, 1.133261, 16.676034], [6.050047, -1.359803, 16.676034], [3.522518, 6.18997, 16.676034], [6.069755, 3.680498, 16.74681], [6.087813, 6.229386, 16.676034], [4.793315, 2.407773, 0.010568], [4.797029, 4.956939, 0.010568], [2.284122, -0.125121, 0.010568], [7.346196, 4.953224, 0.010568], [4.805165, -0.113271, 0.010568], [6.069755, 3.680498, 1.74448], [6.087813, 6.229386, 1.815255], [3.560284, 1.133261, 1.815255], [6.050047, -1.359803, 1.815255], [3.522518, 6.18997, 1.815255], [7.346026, 4.872399, 3.549598], [4.805165, -0.113271, 3.772865], [9.851844, 5.017777, 3.549598], [4.877854, 4.956769, 3.549598], [2.203297, -0.124952, 3.549598], [3.085882, -0.419147, 12.784675], [7.640221, 5.754985, 12.784675], [4.499289, 1.606012, 12.784675], [3.995269, 5.250964, 12.784675], [6.069755, 3.680498, 13.007942], [4.805165, -0.113271, 10.979556], [6.85511, -1.628157, 11.050332], [3.790872, 6.995033, 11.050332], [5.819459, 5.424323, 11.050332], [2.755221, 1.401616, 11.050332], [4.060031, 5.202605, 9.245645], [6.069755, 3.680498, 9.245645], [3.021121, -0.370788, 9.245645], [7.591862, 5.690223, 9.245645], [4.547649, 1.670774, 9.245645], [5.819459, 5.424323, 7.440958], [7.81358, 3.930795, 7.440958], [4.805165, -0.113271, 7.511734], [6.85511, -1.628157, 7.440958], [3.790872, 6.995033, 7.440958], [7.640221, 5.754985, 5.706615], [4.499289, 1.606012, 5.706615], [3.995269, 5.250964, 5.706615], [6.069755, 3.680498, 5.483348], [3.085882, -0.419147, 5.706615]]}, "relaxed_by_dft_angstrom": {"symbols": ["Cu", "Cu", "Cu", "Cu", "Cu", "Cu", "Cu", "Cu", "Cu", "Cu", "Cu", "Cu", "Cu", "Cu", "Cu", "Cu", "Cu", "Cu", "Cu", "Cu", "Cu", "Cu", "Cu", "Cu", "Cu", "Cu", "Cu", "Cu", "Cu", "Cu", "Cu", "Cu", "Cu", "Cu", "Cu", "Cu", "Cu", "Cu", "Cu", "Cu", "Cu", "Cu", "Cu", "Cu", "Cu", "Cu", "Cu", "Cu", "Cu", "Cu", "Cu", "Cu", "Cu", "Cu", "Cu", "Cu", "Cu", "Cu", "Cu", "Cu", "Cu", "Cu", "Cu", "Cu", "Cu", "Cu", "Cu", "Cu", "Cu", "Cu", "Cu", "Cu", "Cu", "Cu", "Cu", "Cu", "Cu", "Cu", "Cu", "Cu", "Cu", "Cu", "Cu", "Cu", "Cu", "Cu", "Cu", "Cu", "Cu", "Cu", "Cu", "Cu", "Cu", "Cu", "Cu", "Cu", "Cu", "Cu", "Cu", "Cu"], "cell": [[7.587539, -2.52918, 0.0], [2.52918, 7.587539, 0.0], [0.0, 0.0, 18.470154]], "positions": [[7.261656, 2.404228, 14.941692], [2.287667, 2.34322, 14.941692], [2.275986, 4.945088, 14.718425], [9.851844, 5.017777, 14.941692], [7.407034, -0.10159, 14.941692], [8.618643, 3.662441, 16.676035], [3.520868, 3.698556, 16.676035], [6.051698, 1.131611, 16.676035], [1.011396, 1.151319, 16.74681], [8.616992, 1.171027, 16.676035], [9.851674, 4.936952, 0.010568], [7.326209, -0.10142, 0.010568], [7.342481, 2.404058, 0.010568], [2.287836, 2.424045, 0.010568], [2.275986, 4.945088, 0.010568], [1.011396, 1.151319, 1.744479], [8.616992, 1.171027, 1.815255], [8.618643, 3.662441, 1.815255], [3.520868, 3.698556, 1.815255], [6.051698, 1.131611, 1.815255], [2.287667, 2.34322, 3.549598], [2.275986, 4.945088, 3.772865], [4.793484, 2.488598, 3.549598], [7.407034, -0.10159, 3.549598], [7.261656, 2.404228, 3.549598], [8.144241, 2.110032, 12.784675], [2.581862, 3.225805, 12.784675], [9.557649, 4.135192, 12.784675], [6.524449, 0.192605, 12.784675], [1.011396, 1.151319, 13.007942], [2.275986, 4.945088, 10.979556], [4.32593, 3.430202, 11.050332], [6.320052, 1.936674, 11.050332], [8.348638, 0.365964, 11.050332], [7.81358, 3.930795, 11.050332], [6.58921, 0.144246, 9.245645], [1.011396, 1.151319, 9.245645], [8.07948, 2.158392, 9.245645], [2.533503, 3.161043, 9.245645], [9.606008, 4.199954, 9.245645], [8.348638, 0.365964, 7.440958], [2.755221, 1.401616, 7.440958], [2.275986, 4.945088, 7.511733], [4.32593, 3.430202, 7.440958], [6.320052, 1.936674, 7.440958], [2.581862, 3.225805, 5.706615], [9.557649, 4.135192, 5.706615], [6.524449, 0.192605, 5.706615], [1.011396, 1.151319, 5.483348], [8.144241, 2.110032, 5.706615], [2.203297, -0.124952, 14.941692], [7.346026, 4.872399, 14.941692], [4.805165, -0.113271, 14.718425], [4.793484, 2.488598, 14.941692], [4.877854, 4.956769, 14.941692], [3.560283, 1.133261, 16.676035], [6.050047, -1.359803, 16.676035], [3.522518, 6.18997, 16.676035], [6.069755, 3.680498, 16.74681], [6.087813, 6.229386, 16.676035], [4.793315, 2.407773, 0.010568], [4.797029, 4.956939, 0.010568], [2.284122, -0.125122, 0.010568], [7.346196, 4.953224, 0.010568], [4.805165, -0.113271, 0.010568], [6.069755, 3.680498, 1.744479], [6.087813, 6.229386, 1.815255], [3.560283, 1.133261, 1.815255], [6.050047, -1.359803, 1.815255], [3.522518, 6.18997, 1.815255], [7.346026, 4.872399, 3.549598], [4.805165, -0.113271, 3.772865], [9.851844, 5.017777, 3.549598], [4.877854, 4.956769, 3.549598], [2.203297, -0.124952, 3.549598], [3.085882, -0.419147, 12.784675], [7.640221, 5.754985, 12.784675], [4.499289, 1.606012, 12.784675], [3.995269, 5.250964, 12.784675], [6.069755, 3.680498, 13.007942], [4.805165, -0.113271, 10.979556], [6.85511, -1.628158, 11.050332], [3.790872, 6.995033, 11.050332], [5.819459, 5.424323, 11.050332], [2.755221, 1.401616, 11.050332], [4.060031, 5.202605, 9.245645], [6.069755, 3.680498, 9.245645], [3.02112, -0.370788, 9.245645], [7.591862, 5.690223, 9.245645], [4.547648, 1.670774, 9.245645], [5.819459, 5.424323, 7.440958], [7.81358, 3.930795, 7.440958], [4.805165, -0.113271, 7.511733], [6.85511, -1.628158, 7.440958], [3.790872, 6.995033, 7.440958], [7.640221, 5.754985, 5.706615], [4.499289, 1.606012, 5.706615], [3.995269, 5.250964, 5.706615], [6.069755, 3.680498, 5.483348], [3.085882, -0.419147, 5.706615]]}}, {"cell": "Σ5(100) twist boundary with one Re", "site": "in place of one Cu, 0.1 Å from site 3, with like sites only 2.49 Å apart, 12 neighbours at 2.52–2.63 Å and the next at 3.51", "energy_from_the_grain_eV": -0.255, "dft_version": "0.2.0", "k_mesh": [4, 4, 2], "energy_eV": -667364.3827845427, "stress_GPa": [[1.4128, -0.0157, 0.1809], [-0.0157, 1.4048, 0.0075], [0.1809, 0.0075, -0.1769]], "total_site_moment_bohr_magnetons": 0.0, "start_made_by": "relaxation in the learned potential PET-OMat", "start_angstrom": {"symbols": ["Cu", "Cu", "Cu", "Cu", "Cu", "Cu", "Cu", "Cu", "Cu", "Cu", "Cu", "Cu", "Cu", "Cu", "Cu", "Cu", "Cu", "Cu", "Cu", "Cu", "Cu", "Cu", "Cu", "Cu", "Cu", "Cu", "Cu", "Cu", "Cu", "Cu", "Cu", "Cu", "Cu", "Cu", "Cu", "Cu", "Cu", "Cu", "Cu", "Cu", "Cu", "Cu", "Cu", "Cu", "Cu", "Cu", "Cu", "Cu", "Cu", "Cu", "Cu", "Cu", "Cu", "Cu", "Cu", "Re", "Cu", "Cu", "Cu", "Cu", "Cu", "Cu", "Cu", "Cu", "Cu", "Cu", "Cu", "Cu", "Cu", "Cu", "Cu", "Cu", "Cu", "Cu", "Cu", "Cu", "Cu", "Cu", "Cu", "Cu", "Cu", "Cu", "Cu", "Cu", "Cu", "Cu", "Cu", "Cu", "Cu", "Cu", "Cu", "Cu", "Cu", "Cu", "Cu", "Cu", "Cu", "Cu", "Cu", "Cu"], "cell": [[7.587539, -2.52918, 0.0], [2.52918, 7.587539, 0.0], [0.0, 0.0, 18.470154]], "positions": [[7.238172, 2.383641, 14.924489], [2.212831, 2.361053, 14.912825], [2.266957, 4.965055, 14.714865], [9.787432, 5.018969, 14.935124], [7.349743, -0.120192, 14.951842], [8.581058, 3.650962, 16.677419], [3.484787, 3.700197, 16.680045], [6.045407, 1.121404, 16.685962], [0.949896, 1.139973, 16.745586], [8.585431, 1.16694, 16.678742], [9.805239, 4.924941, 0.026137], [7.293708, -0.116176, 0.029883], [7.320408, 2.388118, 0.02834], [2.247326, 2.414926, 0.029513], [2.243218, 4.93975, 0.023429], [0.977725, 1.133415, 1.764498], [8.586962, 1.16038, 1.836205], [8.586179, 3.644496, 1.839375], [3.486805, 3.686748, 1.830131], [6.023659, 1.115882, 1.834445], [2.254918, 2.33471, 3.561463], [2.258094, 4.943758, 3.788955], [4.758241, 2.477403, 3.560213], [7.376548, -0.129099, 3.551388], [7.226725, 2.377909, 3.582091], [8.186214, 2.125936, 12.785946], [2.63613, 3.247647, 12.778118], [9.611874, 4.147317, 12.7688], [6.561506, 0.215182, 12.77385], [1.017586, 1.170448, 12.989214], [2.315565, 4.963631, 10.974099], [4.367567, 3.45825, 11.041794], [6.365369, 1.958979, 11.041566], [8.389187, 0.38661, 11.048874], [7.85497, 3.949641, 11.052413], [6.627146, 0.164638, 9.247003], [1.049185, 1.174617, 9.244776], [8.118166, 2.178195, 9.245465], [2.570588, 3.182083, 9.244111], [9.642954, 4.2197, 9.244547], [8.384124, 0.386335, 7.440552], [2.789156, 1.424817, 7.444995], [2.312991, 4.961373, 7.516801], [4.359779, 3.454604, 7.44735], [6.356036, 1.958684, 7.451592], [2.62253, 3.242232, 5.702588], [9.597234, 4.152456, 5.730729], [6.555438, 0.222544, 5.712597], [1.025394, 1.166753, 5.49502], [8.176739, 2.136401, 5.719104], [2.144663, -0.15851, 14.905107], [7.298119, 4.857272, 14.940587], [4.770994, -0.109841, 14.717356], [4.757679, 2.486938, 14.918939], [4.841593, 4.928947, 14.949266], [3.514328, 1.113989, 16.663146], [5.9981, -1.376615, 16.690814], [3.47916, 6.185825, 16.681561], [6.040576, 3.649386, 16.752079], [6.039144, 6.179585, 16.684751], [4.768268, 2.395521, 0.034647], [4.761802, 4.934691, 0.028219], [2.234602, -0.150548, 0.035023], [7.305994, 4.924268, 0.027908], [4.774162, -0.139818, 0.034314], [6.045461, 3.660427, 1.766836], [6.054131, 6.212241, 1.837215], [3.526585, 1.115755, 1.837609], [6.014476, -1.381365, 1.831482], [3.486959, 6.176947, 1.833748], [7.31594, 4.859864, 3.568113], [4.788742, -0.114449, 3.782658], [9.820303, 5.002982, 3.565571], [4.84766, 4.932159, 3.551869], [2.170866, -0.147949, 3.576159], [3.125509, -0.385989, 12.769478], [7.694524, 5.768153, 12.799862], [4.554999, 1.628159, 12.749743], [4.041257, 5.283038, 12.779161], [6.096113, 3.698571, 12.997408], [4.845849, -0.099117, 10.977266], [6.889411, -1.610287, 11.040306], [3.832229, 7.017873, 11.042018], [5.866268, 5.447528, 11.051336], [2.792625, 1.42615, 11.043902], [4.10029, 5.225765, 9.24752], [6.10959, 3.704702, 9.247083], [3.060988, -0.349169, 9.24483], [7.629097, 5.709298, 9.245325], [4.585162, 1.692135, 9.246527], [5.856523, 5.445918, 7.440217], [7.846488, 3.952998, 7.444681], [4.841995, -0.09586, 7.516952], [6.888603, -1.605008, 7.446376], [3.827925, 7.017446, 7.451074], [7.681142, 5.774387, 5.703477], [4.539221, 1.623499, 5.728181], [4.025778, 5.28169, 5.713007], [6.081462, 3.695778, 5.495051], [3.11762, -0.390059, 5.717307]]}, "relaxed_by_dft_angstrom": {"symbols": ["Cu", "Cu", "Cu", "Cu", "Cu", "Cu", "Cu", "Cu", "Cu", "Cu", "Cu", "Cu", "Cu", "Cu", "Cu", "Cu", "Cu", "Cu", "Cu", "Cu", "Cu", "Cu", "Cu", "Cu", "Cu", "Cu", "Cu", "Cu", "Cu", "Cu", "Cu", "Cu", "Cu", "Cu", "Cu", "Cu", "Cu", "Cu", "Cu", "Cu", "Cu", "Cu", "Cu", "Cu", "Cu", "Cu", "Cu", "Cu", "Cu", "Cu", "Cu", "Cu", "Cu", "Cu", "Cu", "Re", "Cu", "Cu", "Cu", "Cu", "Cu", "Cu", "Cu", "Cu", "Cu", "Cu", "Cu", "Cu", "Cu", "Cu", "Cu", "Cu", "Cu", "Cu", "Cu", "Cu", "Cu", "Cu", "Cu", "Cu", "Cu", "Cu", "Cu", "Cu", "Cu", "Cu", "Cu", "Cu", "Cu", "Cu", "Cu", "Cu", "Cu", "Cu", "Cu", "Cu", "Cu", "Cu", "Cu", "Cu"], "cell": [[7.587539, -2.52918, 0.0], [2.52918, 7.587539, 0.0], [0.0, 0.0, 18.470154]], "positions": [[7.233924, 2.387216, 14.924006], [2.208462, 2.368074, 14.914014], [2.260619, 4.961037, 14.719035], [9.790932, 5.016818, 14.937603], [7.351762, -0.117985, 14.951584], [8.576862, 3.65252, 16.677806], [3.488616, 3.700537, 16.684184], [6.050591, 1.120814, 16.688069], [0.949836, 1.14189, 16.745889], [8.587506, 1.171, 16.681272], [9.808058, 4.927053, 0.021959], [7.296121, -0.113066, 0.029216], [7.31743, 2.387651, 0.02808], [2.248713, 2.414013, 0.030614], [2.244282, 4.937061, 0.023601], [0.979704, 1.135241, 1.760351], [8.586575, 1.161567, 1.83741], [8.585213, 3.647451, 1.832203], [3.490918, 3.686702, 1.82797], [6.026253, 1.117413, 1.83491], [2.259343, 2.338379, 3.560749], [2.255952, 4.940973, 3.786674], [4.761754, 2.475526, 3.561278], [7.377467, -0.125902, 3.551757], [7.230793, 2.385293, 3.578379], [8.185907, 2.125155, 12.784245], [2.639143, 3.244981, 12.776874], [9.610137, 4.148676, 12.770251], [6.564036, 0.211706, 12.773352], [1.021047, 1.171138, 12.993018], [2.314808, 4.962387, 10.971294], [4.366807, 3.459488, 11.041141], [6.361671, 1.957975, 11.044452], [8.39258, 0.384024, 11.048874], [7.855462, 3.947189, 11.049155], [6.627592, 0.16653, 9.249439], [1.049167, 1.173687, 9.243325], [8.11537, 2.174056, 9.249323], [2.571473, 3.180416, 9.241915], [9.641222, 4.22121, 9.247845], [8.382805, 0.385213, 7.440846], [2.789461, 1.422486, 7.446104], [2.308728, 4.961916, 7.520009], [4.357724, 3.458125, 7.447297], [6.352947, 1.958333, 7.452167], [2.618353, 3.2399, 5.705882], [9.592754, 4.153837, 5.727565], [6.551931, 0.2206, 5.712325], [1.02552, 1.166455, 5.492063], [8.171479, 2.133098, 5.718197], [2.144659, -0.162168, 14.902264], [7.297069, 4.86331, 14.939374], [4.777935, -0.115656, 14.711746], [4.756979, 2.48877, 14.914748], [4.836726, 4.927646, 14.948789], [3.516141, 1.108905, 16.66467], [5.996729, -1.374638, 16.690514], [3.475917, 6.186512, 16.683591], [6.040157, 3.647764, 16.753412], [6.035573, 6.171702, 16.686848], [4.769428, 2.39566, 0.039662], [4.762466, 4.935188, 0.030026], [2.23626, -0.156284, 0.039609], [7.307541, 4.92869, 0.025735], [4.778224, -0.141406, 0.038304], [6.048818, 3.664367, 1.768836], [6.057161, 6.209494, 1.836001], [3.527306, 1.116356, 1.83658], [6.023748, -1.382108, 1.831674], [3.48535, 6.174782, 1.8368], [7.32246, 4.8671, 3.568825], [4.787793, -0.11452, 3.780891], [9.828454, 5.000529, 3.56263], [4.848852, 4.934303, 3.553453], [2.179261, -0.143042, 3.571395], [3.125279, -0.385076, 12.77047], [7.694295, 5.766095, 12.792555], [4.554415, 1.622531, 12.751625], [4.036586, 5.286466, 12.779246], [6.09282, 3.699894, 12.993731], [4.84528, -0.099985, 10.972902], [6.890814, -1.608465, 11.037815], [3.831498, 7.020076, 11.044123], [5.865626, 5.448921, 11.050377], [2.796481, 1.424103, 11.038301], [4.098874, 5.228471, 9.24956], [6.108879, 3.7048, 9.248149], [3.05859, -0.35223, 9.24434], [7.629777, 5.706104, 9.243543], [4.584419, 1.694279, 9.244962], [5.853676, 5.446066, 7.440821], [7.848156, 3.948862, 7.4467], [4.839997, -0.09643, 7.520956], [6.887357, -1.603076, 7.4473], [3.823658, 7.016794, 7.450827], [7.67535, 5.772546, 5.710363], [4.537743, 1.624082, 5.729965], [4.020006, 5.281173, 5.712626], [6.082236, 3.697408, 5.497315], [3.113243, -0.39099, 5.717418]]}}, {"cell": "Σ5(100) twist boundary with one Re", "site": "in place of one Cu, 0.0 Å from site 2, 12 neighbours at 2.62–2.65 Å and the next at 3.52, +0.2 µB", "energy_from_the_grain_eV": -0.253, "dft_version": "0.2.0", "k_mesh": [4, 4, 2], "energy_eV": -667364.3849691701, "stress_GPa": [[1.6177, 0.0, -0.0], [0.0, 1.6177, -0.0], [-0.0, -0.0, 0.0628]], "total_site_moment_bohr_magnetons": 0.24, "start_made_by": "relaxation in the learned potential PET-OMat", "start_angstrom": {"symbols": ["Cu", "Cu", "Cu", "Cu", "Cu", "Cu", "Cu", "Cu", "Cu", "Cu", "Cu", "Cu", "Cu", "Cu", "Cu", "Cu", "Cu", "Cu", "Cu", "Cu", "Cu", "Re", "Cu", "Cu", "Cu", "Cu", "Cu", "Cu", "Cu", "Cu", "Cu", "Cu", "Cu", "Cu", "Cu", "Cu", "Cu", "Cu", "Cu", "Cu", "Cu", "Cu", "Cu", "Cu", "Cu", "Cu", "Cu", "Cu", "Cu", "Cu", "Cu", "Cu", "Cu", "Cu", "Cu", "Cu", "Cu", "Cu", "Cu", "Cu", "Cu", "Cu", "Cu", "Cu", "Cu", "Cu", "Cu", "Cu", "Cu", "Cu", "Cu", "Cu", "Cu", "Cu", "Cu", "Cu", "Cu", "Cu", "Cu", "Cu", "Cu", "Cu", "Cu", "Cu", "Cu", "Cu", "Cu", "Cu", "Cu", "Cu", "Cu", "Cu", "Cu", "Cu", "Cu", "Cu", "Cu", "Cu", "Cu", "Cu"], "cell": [[7.587539, -2.52918, 0.0], [2.52918, 7.587539, 0.0], [0.0, 0.0, 18.470154]], "positions": [[7.262173, 2.407589, 14.944176], [2.288491, 2.346488, 14.944176], [2.276703, 4.948557, 14.723798], [9.852454, 5.021447, 14.944176], [7.410078, -0.09725, 14.942336], [8.619863, 3.667155, 16.679023], [3.521082, 3.700779, 16.679023], [6.051481, 1.133662, 16.671788], [1.012113, 1.154788, 16.745363], [8.616464, 1.174998, 16.679023], [9.854414, 4.946025, 0.00562], [7.324988, -0.094417, 0.007771], [7.337594, 2.409549, 0.00562], [2.286531, 2.421909, 0.00562], [2.276703, 4.948557, 0.005669], [1.012113, 1.154788, 1.746749], [8.609864, 1.174753, 1.809023], [8.619618, 3.673755, 1.809023], [3.521327, 3.694179, 1.809023], [6.041596, 1.140587, 1.815765], [2.27741, 2.334508, 3.55479], [2.276703, 4.948557, 3.765986], [4.777681, 2.487544, 3.557862], [7.403229, -0.081601, 3.557862], [7.250192, 2.41867, 3.55479], [8.145775, 2.112765, 12.789506], [2.583315, 3.23009, 12.789506], [9.55763, 4.137844, 12.789506], [6.525079, 0.195831, 12.7885], [1.012113, 1.154788, 13.012173], [2.276703, 4.948557, 10.984308], [4.325779, 3.434469, 11.057147], [6.322194, 1.942065, 11.058204], [8.350154, 0.370301, 11.057147], [7.815166, 3.933465, 11.057147], [6.590176, 0.149512, 9.260352], [1.012113, 1.154788, 9.257027], [8.082213, 2.161018, 9.249754], [2.535062, 3.166528, 9.249754], [9.605883, 4.201406, 9.249754], [8.348414, 0.363926, 7.453166], [2.7604, 1.406116, 7.457104], [2.276703, 4.948557, 7.511734], [4.332154, 3.432729, 7.453166], [6.3218, 1.93568, 7.457104], [2.591616, 3.220337, 5.714454], [9.549329, 4.147598, 5.714454], [6.522094, 0.183115, 5.722767], [1.012113, 1.154788, 5.49867], [8.136022, 2.104464, 5.714454], [2.201687, -0.122355, 14.942336], [7.347615, 4.873541, 14.942336], [4.805883, -0.109802, 14.717081], [4.79333, 2.494393, 14.942336], [4.878773, 4.960345, 14.944176], [3.562419, 1.135796, 16.671788], [6.049347, -1.3554, 16.671788], [3.524481, 6.192936, 16.679023], [6.070473, 3.683967, 16.745363], [6.089464, 6.234273, 16.671788], [4.790497, 2.409303, 0.007771], [4.803351, 4.958385, 0.00562], [2.286777, -0.125188, 0.007771], [7.350448, 4.958631, 0.007771], [4.805883, -0.109802, 0.005849], [6.070473, 3.683967, 1.746749], [6.099349, 6.227347, 1.815765], [3.555493, 1.125911, 1.815765], [6.056272, -1.345516, 1.815765], [3.531081, 6.193181, 1.809023], [7.363264, 4.88039, 3.557862], [4.805883, -0.109802, 3.778397], [9.863535, 5.033427, 3.55479], [4.890753, 4.949264, 3.55479], [2.208536, -0.138004, 3.557862], [3.086686, -0.415436, 12.7885], [7.640696, 5.75854, 12.7885], [4.500249, 1.609394, 12.7885], [3.99517, 5.25517, 12.789506], [6.070473, 3.683967, 13.012173], [4.805883, -0.109802, 10.987286], [6.857749, -1.626114, 11.058204], [3.790791, 6.997633, 11.057147], [5.818751, 5.42587, 11.058204], [2.754016, 1.406509, 11.058204], [4.058732, 5.206916, 9.249754], [6.070473, 3.683967, 9.257027], [3.021589, -0.369117, 9.260352], [7.594377, 5.693443, 9.260352], [4.546568, 1.674491, 9.260352], [5.819145, 5.432254, 7.457104], [7.808791, 3.935205, 7.453166], [4.805883, -0.109802, 7.531447], [6.851365, -1.62572, 7.457104], [3.792531, 7.004009, 7.453166], [7.62798, 5.761525, 5.722767], [4.512965, 1.606409, 5.722767], [4.004924, 5.26347, 5.714454], [6.070473, 3.683967, 5.49867], [3.089671, -0.40272, 5.722767]]}, "relaxed_by_dft_angstrom": {"symbols": ["Cu", "Cu", "Cu", "Cu", "Cu", "Cu", "Cu", "Cu", "Cu", "Cu", "Cu", "Cu", "Cu", "Cu", "Cu", "Cu", "Cu", "Cu", "Cu", "Cu", "Cu", "Re", "Cu", "Cu", "Cu", "Cu", "Cu", "Cu", "Cu", "Cu", "Cu", "Cu", "Cu", "Cu", "Cu", "Cu", "Cu", "Cu", "Cu", "Cu", "Cu", "Cu", "Cu", "Cu", "Cu", "Cu", "Cu", "Cu", "Cu", "Cu", "Cu", "Cu", "Cu", "Cu", "Cu", "Cu", "Cu", "Cu", "Cu", "Cu", "Cu", "Cu", "Cu", "Cu", "Cu", "Cu", "Cu", "Cu", "Cu", "Cu", "Cu", "Cu", "Cu", "Cu", "Cu", "Cu", "Cu", "Cu", "Cu", "Cu", "Cu", "Cu", "Cu", "Cu", "Cu", "Cu", "Cu", "Cu", "Cu", "Cu", "Cu", "Cu", "Cu", "Cu", "Cu", "Cu", "Cu", "Cu", "Cu", "Cu"], "cell": [[7.587539, -2.52918, 0.0], [2.52918, 7.587539, 0.0], [0.0, 0.0, 18.470154]], "positions": [[7.263865, 2.406782, 14.945168], [2.289298, 2.34818, 14.945168], [2.276703, 4.948557, 14.721961], [9.851647, 5.019754, 14.945168], [7.40882, -0.099102, 14.942813], [8.618931, 3.66664, 16.677949], [3.522014, 3.701294, 16.677949], [6.051667, 1.133925, 16.672333], [1.012113, 1.154788, 16.746642], [8.616979, 1.174066, 16.677949], [9.851142, 4.944636, 0.005091], [7.324471, -0.094539, 0.005347], [7.338983, 2.406277, 0.005091], [2.289803, 2.423298, 0.005091], [2.276703, 4.948557, 0.003569], [1.012113, 1.154788, 1.741508], [8.614201, 1.172415, 1.806917], [8.61728, 3.669418, 1.806917], [3.523665, 3.698516, 1.806917], [6.044981, 1.141889, 1.814103], [2.280822, 2.336252, 3.55745], [2.276703, 4.948557, 3.783489], [4.784617, 2.486158, 3.550544], [7.401843, -0.088537, 3.550544], [7.251937, 2.415258, 3.55745], [8.144555, 2.114277, 12.788132], [2.581803, 3.22887, 12.788132], [9.559142, 4.139064, 12.788132], [6.52545, 0.19649, 12.788693], [1.012113, 1.154788, 13.01067], [2.276703, 4.948557, 10.98235], [4.324791, 3.435469, 11.056334], [6.317892, 1.941656, 11.058672], [8.351154, 0.37129, 11.056334], [7.816155, 3.932465, 11.056334], [6.589453, 0.154983, 9.259401], [1.012113, 1.154788, 9.259548], [8.079139, 2.159806, 9.251492], [2.536274, 3.163454, 9.251492], [9.604671, 4.204481, 9.251492], [8.345679, 0.36453, 7.455786], [2.758476, 1.396642, 7.457742], [2.276703, 4.948557, 7.523563], [4.331551, 3.429994, 7.455786], [6.312327, 1.937604, 7.457742], [2.576669, 3.216239, 5.73052], [9.564276, 4.151695, 5.73052], [6.522852, 0.199833, 5.713345], [1.012113, 1.154788, 5.49872], [8.131924, 2.119411, 5.73052], [2.202945, -0.120502, 14.942813], [7.345762, 4.874799, 14.942813], [4.805883, -0.109802, 14.722285], [4.795183, 2.493135, 14.942813], [4.87708, 4.961152, 14.945168], [3.562155, 1.135982, 16.672333], [6.04961, -1.355587, 16.672333], [3.523966, 6.193868, 16.677949], [6.070473, 3.683967, 16.746642], [6.089278, 6.234009, 16.672333], [4.790619, 2.408787, 0.005347], [4.801962, 4.961658, 0.005091], [2.287294, -0.125066, 0.005347], [7.350326, 4.959148, 0.005347], [4.805883, -0.109802, 0.008203], [6.070473, 3.683967, 1.741508], [6.095964, 6.226046, 1.814103], [3.554192, 1.129296, 1.814103], [6.057574, -1.348901, 1.814103], [3.526744, 6.195519, 1.806917], [7.356328, 4.881777, 3.550544], [4.805883, -0.109802, 3.771798], [9.860123, 5.031682, 3.55745], [4.889008, 4.952676, 3.55745], [2.209923, -0.131068, 3.550544], [3.086315, -0.416095, 12.788693], [7.641355, 5.758169, 12.788693], [4.49959, 1.609765, 12.788693], [3.99639, 5.253657, 12.788132], [6.070473, 3.683967, 13.01067], [4.805883, -0.109802, 10.981466], [6.857341, -1.621811, 11.058672], [3.789791, 6.996645, 11.056334], [5.823053, 5.426278, 11.058672], [2.754424, 1.402207, 11.058672], [4.061807, 5.208128, 9.251492], [6.070473, 3.683967, 9.259548], [3.022312, -0.374588, 9.259401], [7.599848, 5.694166, 9.259401], [4.541097, 1.673768, 9.259401], [5.828618, 5.43033, 7.457742], [7.809395, 3.93794, 7.455786], [4.805883, -0.109802, 7.523771], [6.853289, -1.616247, 7.457742], [3.795266, 7.003405, 7.455786], [7.644698, 5.760768, 5.713345], [4.496247, 1.607167, 5.713345], [4.009021, 5.248523, 5.73052], [6.070473, 3.683967, 5.49872], [3.088914, -0.419438, 5.713345]]}}, {"cell": "Σ5(100) twist boundary with one Re", "site": "in place of one Cu, 0.0 Å from site 4, 12 neighbours at 2.55–2.57 Å and the next at 3.50", "energy_from_the_grain_eV": -0.182, "dft_version": "0.2.0", "k_mesh": [4, 4, 2], "energy_eV": -667364.3065388236, "stress_GPa": [[1.4194, -0.0, -0.0], [-0.0, 1.4194, -0.0], [-0.0, -0.0, -0.3349]], "total_site_moment_bohr_magnetons": 0.0, "start_made_by": "relaxation in the learned potential PET-OMat", "start_angstrom": {"symbols": ["Cu", "Cu", "Cu", "Cu", "Cu", "Cu", "Cu", "Cu", "Cu", "Cu", "Cu", "Cu", "Cu", "Cu", "Cu", "Cu", "Cu", "Cu", "Cu", "Cu", "Cu", "Cu", "Cu", "Cu", "Cu", "Cu", "Cu", "Cu", "Cu", "Cu", "Cu", "Cu", "Cu", "Cu", "Cu", "Cu", "Cu", "Cu", "Cu", "Cu", "Cu", "Cu", "Cu", "Cu", "Cu", "Cu", "Cu", "Cu", "Cu", "Cu", "Cu", "Cu", "Cu", "Cu", "Cu", "Cu", "Cu", "Cu", "Cu", "Cu", "Cu", "Cu", "Cu", "Cu", "Cu", "Cu", "Cu", "Cu", "Cu", "Cu", "Cu", "Cu", "Cu", "Cu", "Cu", "Cu", "Cu", "Cu", "Cu", "Cu", "Cu", "Cu", "Cu", "Cu", "Cu", "Cu", "Cu", "Cu", "Cu", "Cu", "Cu", "Cu", "Re", "Cu", "Cu", "Cu", "Cu", "Cu", "Cu", "Cu"], "cell": [[7.587539, -2.52918, 0.0], [2.52918, 7.587539, 0.0], [0.0, 0.0, 18.470154]], "positions": [[7.259199, 2.409775, 14.952626], [2.286305, 2.343515, 14.952626], [2.276703, 4.948557, 14.731807], [9.85464, 5.02442, 14.952626], [7.407369, -0.095252, 14.94979], [8.619155, 3.665963, 16.679264], [3.521789, 3.701971, 16.679264], [6.050587, 1.135463, 16.680034], [1.012113, 1.154788, 16.752061], [8.617656, 1.174291, 16.679264], [9.850693, 4.940121, 0.009736], [7.326468, -0.097041, 0.008366], [7.343498, 2.405829, 0.009736], [2.290251, 2.427814, 0.009736], [2.276703, 4.948557, 0.003649], [1.012113, 1.154788, 1.731038], [8.624213, 1.175546, 1.807237], [8.62041, 3.659406, 1.807237], [3.520534, 3.708529, 1.807237], [6.056907, 1.133067, 1.81009], [2.304209, 2.352497, 3.548697], [2.276703, 4.948557, 3.771558], [4.806742, 2.508462, 3.522271], [7.424146, -0.110662, 3.522271], [7.268182, 2.391871, 3.548697], [8.147362, 2.110542, 12.805693], [2.585538, 3.231677, 12.805693], [9.555407, 4.136257, 12.805693], [6.522221, 0.201535, 12.797105], [1.012113, 1.154788, 13.027014], [2.276703, 4.948557, 11.000028], [4.320451, 3.436601, 11.074891], [6.322223, 1.950946, 11.075693], [8.352285, 0.375629, 11.074891], [7.820494, 3.931334, 11.074891], [6.606366, 0.157717, 9.280012], [1.012113, 1.154788, 9.262786], [8.081738, 2.178877, 9.263363], [2.517203, 3.166053, 9.263363], [9.623742, 4.201881, 9.263363], [8.333052, 0.38989, 7.45046], [2.727705, 1.403752, 7.442468], [2.276703, 4.948557, 7.529559], [4.30619, 3.417368, 7.45046], [6.319437, 1.968375, 7.442468], [2.532542, 3.230571, 5.717564], [9.608403, 4.137363, 5.717564], [6.541244, 0.242555, 5.668639], [1.012113, 1.154788, 5.474218], [8.146256, 2.163538, 5.717564], [2.204396, -0.124353, 14.94979], [7.349613, 4.87625, 14.94979], [4.805882, -0.109802, 14.726621], [4.791332, 2.491684, 14.94979], [4.881745, 4.958159, 14.952626], [3.560617, 1.134902, 16.680034], [6.051148, -1.354507, 16.680034], [3.523289, 6.193644, 16.679264], [6.070472, 3.683967, 16.752061], [6.090358, 6.232471, 16.680034], [4.793121, 2.410783, 0.008366], [4.797446, 4.962106, 0.009736], [2.285297, -0.122564, 0.008366], [7.347824, 4.957151, 0.008366], [4.805882, -0.109802, 0.011991], [6.070472, 3.683967, 1.731038], [6.084037, 6.234867, 1.81009], [3.563013, 1.141223, 1.81009], [6.048752, -1.360827, 1.81009], [3.516731, 6.192389, 1.807237], [7.334203, 4.859473, 3.522271], [4.805882, -0.109802, 3.743332], [9.836735, 5.015437, 3.548697], [4.872763, 4.976063, 3.548697], [2.187618, -0.108943, 3.522271], [3.089544, -0.42114, 12.797105], [7.646399, 5.761398, 12.797105], [4.494545, 1.606536, 12.797105], [3.993583, 5.257392, 12.805693], [6.070472, 3.683967, 13.027014], [4.805882, -0.109802, 10.99587], [6.86663, -1.626143, 11.075693], [3.788659, 6.992305, 11.074891], [5.818722, 5.416989, 11.075693], [2.745134, 1.406538, 11.075693], [4.059207, 5.189057, 9.263363], [6.070472, 3.683967, 9.262786], [3.005399, -0.377322, 9.280012], [7.602582, 5.677253, 9.280012], [4.538363, 1.690681, 9.280012], [5.821508, 5.399559, 7.442468], [7.834754, 3.950567, 7.45046], [4.805882, -0.109802, 7.5033], [6.88406, -1.623357, 7.442468], [3.807892, 6.978045, 7.45046], [7.68742, 5.742375, 5.668639], [4.453525, 1.625559, 5.668639], [3.994689, 5.204396, 5.717564], [6.070472, 3.683967, 5.474218], [3.070521, -0.46216, 5.668639]]}, "relaxed_by_dft_angstrom": {"symbols": ["Cu", "Cu", "Cu", "Cu", "Cu", "Cu", "Cu", "Cu", "Cu", "Cu", "Cu", "Cu", "Cu", "Cu", "Cu", "Cu", "Cu", "Cu", "Cu", "Cu", "Cu", "Cu", "Cu", "Cu", "Cu", "Cu", "Cu", "Cu", "Cu", "Cu", "Cu", "Cu", "Cu", "Cu", "Cu", "Cu", "Cu", "Cu", "Cu", "Cu", "Cu", "Cu", "Cu", "Cu", "Cu", "Cu", "Cu", "Cu", "Cu", "Cu", "Cu", "Cu", "Cu", "Cu", "Cu", "Cu", "Cu", "Cu", "Cu", "Cu", "Cu", "Cu", "Cu", "Cu", "Cu", "Cu", "Cu", "Cu", "Cu", "Cu", "Cu", "Cu", "Cu", "Cu", "Cu", "Cu", "Cu", "Cu", "Cu", "Cu", "Cu", "Cu", "Cu", "Cu", "Cu", "Cu", "Cu", "Cu", "Cu", "Cu", "Cu", "Cu", "Re", "Cu", "Cu", "Cu", "Cu", "Cu", "Cu", "Cu"], "cell": [[7.587539, -2.52918, 0.0], [2.52918, 7.587539, 0.0], [0.0, 0.0, 18.470154]], "positions": [[7.262875, 2.410485, 14.951513], [2.285595, 2.347191, 14.951513], [2.276703, 4.948557, 14.724013], [9.85535, 5.020744, 14.951513], [7.406708, -0.097065, 14.951745], [8.619337, 3.665085, 16.678896], [3.521607, 3.702849, 16.678896], [6.050366, 1.137679, 16.679628], [1.012113, 1.154788, 16.754091], [8.618534, 1.174473, 16.678896], [9.850076, 4.938988, 0.007309], [7.325837, -0.094476, 0.007869], [7.344631, 2.405211, 0.007309], [2.290869, 2.428946, 0.007309], [2.276703, 4.948557, 0.007686], [1.012113, 1.154788, 1.724047], [8.624535, 1.174901, 1.805622], [8.619766, 3.659084, 1.805622], [3.521179, 3.70885, 1.805622], [6.056212, 1.134445, 1.808303], [2.305399, 2.354999, 3.549926], [2.276703, 4.948557, 3.779014], [4.810471, 2.509683, 3.517931], [7.425367, -0.114391, 3.517931], [7.270684, 2.390681, 3.549926], [8.146472, 2.107434, 12.803612], [2.588646, 3.230787, 12.803612], [9.552298, 4.137147, 12.803612], [6.523378, 0.200561, 12.799957], [1.012113, 1.154788, 13.024837], [2.276703, 4.948557, 10.994604], [4.322142, 3.44176, 11.076526], [6.318864, 1.947426, 11.075488], [8.357445, 0.373938, 11.076526], [7.818803, 3.926174, 11.076526], [6.607627, 0.154866, 9.284122], [1.012113, 1.154788, 9.263766], [8.078754, 2.172481, 9.262731], [2.523599, 3.163069, 9.262731], [9.617346, 4.204865, 9.262731], [8.333263, 0.390091, 7.452355], [2.727802, 1.403938, 7.446226], [2.276703, 4.948557, 7.531475], [4.305989, 3.417578, 7.452355], [6.319623, 1.968278, 7.446226], [2.535902, 3.228655, 5.720899], [9.605043, 4.139279, 5.720899], [6.54602, 0.241002, 5.663017], [1.012113, 1.154788, 5.477359], [8.14434, 2.160178, 5.720899], [2.205057, -0.122539, 14.951745], [7.347799, 4.876911, 14.951745], [4.805882, -0.109802, 14.730735], [4.793145, 2.491023, 14.951745], [4.878069, 4.957449, 14.951513], [3.558401, 1.134682, 16.679628], [6.053363, -1.354286, 16.679628], [3.522411, 6.193462, 16.678896], [6.070472, 3.683967, 16.754091], [6.090578, 6.230256, 16.679628], [4.790556, 2.410153, 0.007869], [4.796314, 4.962723, 0.007309], [2.285927, -0.125129, 0.007869], [7.350389, 4.957782, 0.007869], [4.805882, -0.109802, 0.009285], [6.070472, 3.683967, 1.724047], [6.084733, 6.23349, 1.808303], [3.561635, 1.140527, 1.808303], [6.050129, -1.360132, 1.808303], [3.51641, 6.193033, 1.805622], [7.330474, 4.858252, 3.517931], [4.805882, -0.109802, 3.750545], [9.835546, 5.012935, 3.549926], [4.870261, 4.977253, 3.549926], [2.186397, -0.105214, 3.517931], [3.088386, -0.420165, 12.799957], [7.645425, 5.760241, 12.799957], [4.495519, 1.607694, 12.799957], [3.994473, 5.260501, 12.803612], [6.070472, 3.683967, 13.024837], [4.805882, -0.109802, 10.998737], [6.863111, -1.622784, 11.075488], [3.7835, 6.993996, 11.076526], [5.822081, 5.420508, 11.075488], [2.748654, 1.403179, 11.075488], [4.062191, 5.195453, 9.262731], [6.070472, 3.683967, 9.263766], [3.004138, -0.374471, 9.284122], [7.599731, 5.675992, 9.284122], [4.541214, 1.691942, 9.284122], [5.821322, 5.399657, 7.446226], [7.834955, 3.950356, 7.452355], [4.805882, -0.109802, 7.498957], [6.883962, -1.623543, 7.446226], [3.807682, 6.977844, 7.452355], [7.685866, 5.737599, 5.663017], [4.455078, 1.630336, 5.663017], [3.996605, 5.207756, 5.720899], [6.070472, 3.683967, 5.477359], [3.065744, -0.460606, 5.663017]]}}], "run_times": ["r²SCAN equation of state in the DFT code (1 atoms): 16 s on 16 vCPUs (Intel Xeon).", "vibrations with the learned potential PET-OMat (108 atoms): 66 s on 16 vCPUs (Intel Xeon).", "search for sites, and vibrations, with the learned potential PET-OMat, 4 runs (88 to 108 atoms): 119 to 356 s each on 16 vCPUs (AMD EPYC, Intel Xeon).", "r²SCAN relaxation, 7 runs (88 to 108 atoms): 35 to 2,466 s each on 16 vCPUs (AMD EPYC, Intel Xeon).", "search for the boundary's structure with the learned potential PET-OMat, 3 runs (88 to 100 atoms): 44 to 54 s each on 16 vCPUs (Intel Xeon).", "r²SCAN relaxation, 7 runs (88 to 100 atoms): 1,383 to 4,184 s each on 60 vCPUs (AMD EPYC)."]}